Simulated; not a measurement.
{"material": "K in Au at 650 K", "family": "solutes at the grain boundaries of liners, plugs and other chip metals", "design": {"metal": "Au", "solute": "K", "kelvin": 650}, "subject": "A solute's segregation to high-angle grain boundaries of a metal", "method": "The DFT code: r²SCAN with PAW at 420 eV and Gaussian smearing of 0.2 eV, extrapolated to none, with spin where the host is Co, and a starting spin on solutes that may keep one. One solute lies in a crystal of 96 to 128 atoms, or at one of three high-angle boundaries in a periodic bicrystal of 80 to 112. The learned potential PET-OMat (or PET-MAD, for Ti, and for O and F in Co, Mo and W) picks up to four sites at each, and DFT relaxes them. The boundaries' widths, the harmonic vibrations and the thermal expansion come from such a potential. White and Coghlan's isotherm combines the sites. Each energy is corrected, from DFT's stress, for the strain that the cell would release if the grain could swell or the boundary widen. The boundary's stiffness is the potential's.", "check_against_measurements": {"summary": "No usable free energy of one solute was found measured in any of these metals, so the checks are on others. On fourteen pairs in Cu, Ni, Al, Pt and Nb, the change between two solutes was 0.28 eV off, against 0.46 for predicting no change, and on ten in Fe it was 0.55 against 0.35, mostly since P and S were 1.1 and 0.7 eV too strong, with nearly every large change in the right direction. The measured values were about 0.6 of ours, so the error grows with the strength. Four pairs in hcp metals were checked, which is too few for a verdict. Ca and Y in Mg (−0.37 and −0.25 eV) were near the −0.32 and −0.27 that we derived from single boundaries' profiles (Mouhib 2024, whose own value from the peak is about −0.16, and Robson 2016). Co and Cr in Zr were too strong by 1.2 and 0.5 eV, against tracer diffusion's −0.07 and 0 (Corvalán Moya 2007), and the cause is unchecked. In an as-grown Ru film, which needn't be at equilibrium, one impurity that segregates in our calculation wasn't enriched at the boundaries (Wang and co-workers). Nothing checks the deepest site or the added volume, and the clean boundaries' energies, which the reports print, failed a check against hot metals, by threefold in W and Mo.", "properties": {"free energy of segregation to the boundaries": {"bar": "unchecked", "least_change_taken_as_resolved": "0.7 eV"}}, "failed": {"a clean boundary's energy": "an error in a change of 0.60 in the logarithm, against a bar of 0.30 and 0.50 for predicting no change"}}, "limits": "Three ordered boundaries stand for a polycrystal's. The sites fill independently, so solutes neither attract nor repel one another, beyond their own images 5 to 10 Å away. Whether the solute would dissolve or precipitate isn't tested. A site is set aside if the boundary rebuilds around it and stays so without the solute. In the small cell one grain can slide about 1 Å towards a solute. Such sites are kept, and their number is rough. A solute with no preference comes out near −0.05 eV, since the sites that are counted can make several monolayers. The boundaries in Ti, hcp Co and Au include twins or other boundaries of low energy, since some that are more general rebuild in the potential. r²SCAN in the DFT code gives hcp Co a fault of −75 mJ/m², against a measured 27 (Korner 1983), and magnetises Pd, which is held nonmagnetic here. The causes are unchecked. A solute with spin starts from one state in each cell, and no lower one is sought. In test cells of non-magnetic metals, of which only Cu's had a grain boundary, other starts lowered none by more than 0.13 eV, except Co in Au (0.7 eV). At the twist boundaries of Ti and hcp Co, the k-mesh lacks some of the cell's symmetry along its long axis, which the DFT code may warn of. The effect wasn't measured.", "values": [{"property": "volume that one dissolved atom adds", "value": 11.055, "unit": "Å³"}, {"property": "free energy of segregation to the boundaries", "value": -1.037, "unit": "eV"}, {"property": "segregation energy at the deepest site that was calculated", "value": -1.047, "unit": "eV"}], "free_energy_of_segregation_eV_by_kelvin": {"400": -1.031, "500": -1.033, "600": -1.035, "700": -1.04, "800": -1.048, "900": -1.059}, "report": "Au is fcc here, with a = 4.124 Å and a bulk modulus of 153 GPa.\nIn the grain, K (in place of one Au, 12 neighbours at 3.01 Å and the next at 4.08) changes the volume by +11.05 Å³, or +63% of one Au atom's. The learned potential PET-OMat relaxed that cell, and r²SCAN relaxed it further.\nThe energy to move one K from the grain to each site, without vibrations, so that a negative one attracts it. The learned potential PET-OMat picked and first relaxed these sites, and r²SCAN in the DFT code relaxed them further wherever its forces asked for that. A site's number names a place in that clean boundary, and is the same for every solute in this metal. Its count can take in other sites that are nearly alike.\n  Σ9(221) tilt, clean 0.28 J/m² at 0 K:\n    -1.05 eV, counted as 7.8 sites/nm² (in place of one Au, 0.9 Å from site 3, with like sites only 2.92 Å apart, 17 neighbours at 3.12–4.04 Å and the next at 4.56)\n    -0.83 eV, counted as 3.9 sites/nm² (interstitial, with like sites only 2.76 Å apart, 12 neighbours at 3.07–3.47 Å and the next at 3.82)\n    -0.72 eV, counted as 3.9 sites/nm² (in place of one Au, 0.9 Å from site 10, with like sites only 2.92 Å apart, 16 neighbours at 3.08–3.87 Å and the next at 4.68)\n    -0.49 eV, counted as 7.8 sites/nm² (in place of one Au, 0.6 Å from site 6, with like sites only 2.92 Å apart, 14 neighbours at 2.92–3.60 Å and the next at 4.06)\n  Σ11(113) tilt, clean 0.12 J/m² at 0 K:\n    -0.38 eV, counted as 7.1 sites/nm² (in place of one Au, 0.2 Å from site 3, with like sites only 2.92 Å apart, 12 neighbours at 2.98–3.15 Å and the next at 3.96)\n    -0.32 eV, counted as 14.2 sites/nm² (in place of one Au, 0.4 Å from site 1, with like sites only 2.75 Å apart, 11 neighbours at 2.85–3.19 Å and the next at 3.72)\n    -0.07 eV, counted as 14.2 sites/nm² (in place of one Au, 0.1 Å from site 2, with like sites only 2.92 Å apart, 12 neighbours at 2.95–3.07 Å and the next at 3.92)\n    Sites set aside, since the metal stayed rebuilt in the potential once the solute was gone: 1.\n  Σ5(100) twist, clean 0.32 J/m² at 0 K:\n    -0.92 eV, counted as 4.7 sites/nm² (in place of one Au, 0.1 Å from site 2, 12 neighbours at 3.10–3.17 Å and the next at 3.92)\n    -0.86 eV, counted as 4.7 sites/nm² (in place of one Au, with the grains slid, 12 neighbours at 3.02–3.34 Å and the next at 3.82)\n    -0.69 eV, counted as 18.8 sites/nm² (in place of one Au, 0.7 Å from site 4, with like sites only 2.85 Å apart, 12 neighbours at 3.05–3.59 Å and the next at 3.76)\n    Sites set aside, since the metal stayed rebuilt in the potential once the solute was gone: 3.\nTo the three boundaries together, at 650 K and a quarter of a monolayer, the free energy of segregation is -1.04 eV. It would be -0.88 without the vibrations and thermal expansion, which are the learned potential's, on the structures that it relaxed.\nThe isotherm gives every solute a lone atom's energy, even on neighbouring sites. If only every second one could fill where like sites are marked as close, and no site but those listed, the free energy would be -0.88 eV.", "cells": [{"cell": "clean grain", "dft_version": "0.2.0", "k_mesh": [6, 6, 6], "energy_eV": -1421658.4147126144, "stress_GPa": [[-0.0061, 0.0, 0.0], [0.0, -0.0061, 0.0], [0.0, 0.0, -0.0061]], "total_site_moment_bohr_magnetons": 0.0, "start_made_by": "the ideal lattice", "start_angstrom": {"symbols": ["Au", "Au", "Au", "Au", "Au", "Au", "Au", "Au", "Au", "Au", "Au", "Au", "Au", "Au", "Au", "Au", "Au", "Au", "Au", "Au", "Au", "Au", "Au", "Au", "Au", "Au", "Au", "Au", "Au", "Au", "Au", "Au", "Au", "Au", "Au", "Au", "Au", "Au", "Au", "Au", "Au", "Au", "Au", "Au", "Au", "Au", "Au", "Au", "Au", "Au", "Au", "Au", "Au", "Au", "Au", "Au", "Au", "Au", "Au", "Au", "Au", "Au", "Au", "Au", "Au", "Au", "Au", "Au", "Au", "Au", "Au", "Au", "Au", "Au", "Au", "Au", "Au", "Au", "Au", "Au", "Au", "Au", "Au", "Au", "Au", "Au", "Au", "Au", "Au", "Au", "Au", "Au", "Au", "Au", "Au", "Au", "Au", "Au", "Au", "Au", "Au", "Au", "Au", "Au", "Au", "Au", "Au", "Au"], "cell": [[12.3729, 0.0, 0.0], [0.0, 12.3729, 0.0], [0.0, 0.0, 12.3729]], "positions": [[0.0, 0.0, 0.0], [0.0, 2.06215, 2.06215], [2.06215, 0.0, 2.06215], [2.06215, 2.06215, 0.0], [0.0, 0.0, 4.1243], [0.0, 2.06215, 6.18645], [2.06215, 0.0, 6.18645], [2.06215, 2.06215, 4.1243], [0.0, 0.0, 8.2486], [0.0, 2.06215, 10.31075], [2.06215, 0.0, 10.31075], [2.06215, 2.06215, 8.2486], [0.0, 4.1243, 0.0], [0.0, 6.18645, 2.06215], [2.06215, 4.1243, 2.06215], [2.06215, 6.18645, 0.0], [0.0, 4.1243, 4.1243], [0.0, 6.18645, 6.18645], [2.06215, 4.1243, 6.18645], [2.06215, 6.18645, 4.1243], [0.0, 4.1243, 8.2486], [0.0, 6.18645, 10.31075], [2.06215, 4.1243, 10.31075], [2.06215, 6.18645, 8.2486], [0.0, 8.2486, 0.0], [0.0, 10.31075, 2.06215], [2.06215, 8.2486, 2.06215], [2.06215, 10.31075, 0.0], [0.0, 8.2486, 4.1243], [0.0, 10.31075, 6.18645], [2.06215, 8.2486, 6.18645], [2.06215, 10.31075, 4.1243], [0.0, 8.2486, 8.2486], [0.0, 10.31075, 10.31075], [2.06215, 8.2486, 10.31075], [2.06215, 10.31075, 8.2486], [4.1243, 0.0, 0.0], [4.1243, 2.06215, 2.06215], [6.18645, 0.0, 2.06215], [6.18645, 2.06215, 0.0], [4.1243, 0.0, 4.1243], [4.1243, 2.06215, 6.18645], [6.18645, 0.0, 6.18645], [6.18645, 2.06215, 4.1243], [4.1243, 0.0, 8.2486], [4.1243, 2.06215, 10.31075], [6.18645, 0.0, 10.31075], [6.18645, 2.06215, 8.2486], [4.1243, 4.1243, 0.0], [4.1243, 6.18645, 2.06215], [6.18645, 4.1243, 2.06215], [6.18645, 6.18645, 0.0], [4.1243, 4.1243, 4.1243], [4.1243, 6.18645, 6.18645], [6.18645, 4.1243, 6.18645], [6.18645, 6.18645, 4.1243], [4.1243, 4.1243, 8.2486], [4.1243, 6.18645, 10.31075], [6.18645, 4.1243, 10.31075], [6.18645, 6.18645, 8.2486], [4.1243, 8.2486, 0.0], [4.1243, 10.31075, 2.06215], [6.18645, 8.2486, 2.06215], [6.18645, 10.31075, 0.0], [4.1243, 8.2486, 4.1243], [4.1243, 10.31075, 6.18645], [6.18645, 8.2486, 6.18645], [6.18645, 10.31075, 4.1243], [4.1243, 8.2486, 8.2486], [4.1243, 10.31075, 10.31075], [6.18645, 8.2486, 10.31075], [6.18645, 10.31075, 8.2486], [8.2486, 0.0, 0.0], [8.2486, 2.06215, 2.06215], [10.31075, 0.0, 2.06215], [10.31075, 2.06215, 0.0], [8.2486, 0.0, 4.1243], [8.2486, 2.06215, 6.18645], [10.31075, 0.0, 6.18645], [10.31075, 2.06215, 4.1243], [8.2486, 0.0, 8.2486], [8.2486, 2.06215, 10.31075], [10.31075, 0.0, 10.31075], [10.31075, 2.06215, 8.2486], [8.2486, 4.1243, 0.0], [8.2486, 6.18645, 2.06215], [10.31075, 4.1243, 2.06215], [10.31075, 6.18645, 0.0], [8.2486, 4.1243, 4.1243], [8.2486, 6.18645, 6.18645], [10.31075, 4.1243, 6.18645], [10.31075, 6.18645, 4.1243], [8.2486, 4.1243, 8.2486], [8.2486, 6.18645, 10.31075], [10.31075, 4.1243, 10.31075], [10.31075, 6.18645, 8.2486], [8.2486, 8.2486, 0.0], [8.2486, 10.31075, 2.06215], [10.31075, 8.2486, 2.06215], [10.31075, 10.31075, 0.0], [8.2486, 8.2486, 4.1243], [8.2486, 10.31075, 6.18645], [10.31075, 8.2486, 6.18645], [10.31075, 10.31075, 4.1243], [8.2486, 8.2486, 8.2486], [8.2486, 10.31075, 10.31075], [10.31075, 8.2486, 10.31075], [10.31075, 10.31075, 8.2486]]}, "relaxed_by_dft_angstrom": {"symbols": ["Au", "Au", "Au", "Au", "Au", "Au", "Au", "Au", "Au", "Au", "Au", "Au", "Au", "Au", "Au", "Au", "Au", "Au", "Au", "Au", "Au", "Au", "Au", "Au", "Au", "Au", "Au", "Au", "Au", "Au", "Au", "Au", "Au", "Au", "Au", "Au", "Au", "Au", "Au", "Au", "Au", "Au", "Au", "Au", "Au", "Au", "Au", "Au", "Au", "Au", "Au", "Au", "Au", "Au", "Au", "Au", "Au", "Au", "Au", "Au", "Au", "Au", "Au", "Au", "Au", "Au", "Au", "Au", "Au", "Au", "Au", "Au", "Au", "Au", "Au", "Au", "Au", "Au", "Au", "Au", "Au", "Au", "Au", "Au", "Au", "Au", "Au", "Au", "Au", "Au", "Au", "Au", "Au", "Au", "Au", "Au", "Au", "Au", "Au", "Au", "Au", "Au", "Au", "Au", "Au", "Au", "Au", "Au"], "cell": [[12.3729, 0.0, 0.0], [0.0, 12.3729, 0.0], [0.0, 0.0, 12.3729]], "positions": [[0.0, 0.0, 0.0], [0.0, 2.06215, 2.06215], [2.06215, 0.0, 2.06215], [2.06215, 2.06215, 0.0], [0.0, 0.0, 4.1243], [0.0, 2.06215, 6.18645], [2.06215, 0.0, 6.18645], [2.06215, 2.06215, 4.1243], [0.0, 0.0, 8.2486], [0.0, 2.06215, 10.31075], [2.06215, 0.0, 10.31075], [2.06215, 2.06215, 8.2486], [0.0, 4.1243, 0.0], [0.0, 6.18645, 2.06215], [2.06215, 4.1243, 2.06215], [2.06215, 6.18645, 0.0], [0.0, 4.1243, 4.1243], [0.0, 6.18645, 6.18645], [2.06215, 4.1243, 6.18645], [2.06215, 6.18645, 4.1243], [0.0, 4.1243, 8.2486], [0.0, 6.18645, 10.31075], [2.06215, 4.1243, 10.31075], [2.06215, 6.18645, 8.2486], [0.0, 8.2486, 0.0], [0.0, 10.31075, 2.06215], [2.06215, 8.2486, 2.06215], [2.06215, 10.31075, 0.0], [0.0, 8.2486, 4.1243], [0.0, 10.31075, 6.18645], [2.06215, 8.2486, 6.18645], [2.06215, 10.31075, 4.1243], [0.0, 8.2486, 8.2486], [0.0, 10.31075, 10.31075], [2.06215, 8.2486, 10.31075], [2.06215, 10.31075, 8.2486], [4.1243, 0.0, 0.0], [4.1243, 2.06215, 2.06215], [6.18645, 0.0, 2.06215], [6.18645, 2.06215, 0.0], [4.1243, 0.0, 4.1243], [4.1243, 2.06215, 6.18645], [6.18645, 0.0, 6.18645], [6.18645, 2.06215, 4.1243], [4.1243, 0.0, 8.2486], [4.1243, 2.06215, 10.31075], [6.18645, 0.0, 10.31075], [6.18645, 2.06215, 8.2486], [4.1243, 4.1243, 0.0], [4.1243, 6.18645, 2.06215], [6.18645, 4.1243, 2.06215], [6.18645, 6.18645, 0.0], [4.1243, 4.1243, 4.1243], [4.1243, 6.18645, 6.18645], [6.18645, 4.1243, 6.18645], [6.18645, 6.18645, 4.1243], [4.1243, 4.1243, 8.2486], [4.1243, 6.18645, 10.31075], [6.18645, 4.1243, 10.31075], [6.18645, 6.18645, 8.2486], [4.1243, 8.2486, 0.0], [4.1243, 10.31075, 2.06215], [6.18645, 8.2486, 2.06215], [6.18645, 10.31075, 0.0], [4.1243, 8.2486, 4.1243], [4.1243, 10.31075, 6.18645], [6.18645, 8.2486, 6.18645], [6.18645, 10.31075, 4.1243], [4.1243, 8.2486, 8.2486], [4.1243, 10.31075, 10.31075], [6.18645, 8.2486, 10.31075], [6.18645, 10.31075, 8.2486], [8.2486, 0.0, 0.0], [8.2486, 2.06215, 2.06215], [10.31075, 0.0, 2.06215], [10.31075, 2.06215, 0.0], [8.2486, 0.0, 4.1243], [8.2486, 2.06215, 6.18645], [10.31075, 0.0, 6.18645], [10.31075, 2.06215, 4.1243], [8.2486, 0.0, 8.2486], [8.2486, 2.06215, 10.31075], [10.31075, 0.0, 10.31075], [10.31075, 2.06215, 8.2486], [8.2486, 4.1243, 0.0], [8.2486, 6.18645, 2.06215], [10.31075, 4.1243, 2.06215], [10.31075, 6.18645, 0.0], [8.2486, 4.1243, 4.1243], [8.2486, 6.18645, 6.18645], [10.31075, 4.1243, 6.18645], [10.31075, 6.18645, 4.1243], [8.2486, 4.1243, 8.2486], [8.2486, 6.18645, 10.31075], [10.31075, 4.1243, 10.31075], [10.31075, 6.18645, 8.2486], [8.2486, 8.2486, 0.0], [8.2486, 10.31075, 2.06215], [10.31075, 8.2486, 2.06215], [10.31075, 10.31075, 0.0], [8.2486, 8.2486, 4.1243], [8.2486, 10.31075, 6.18645], [10.31075, 8.2486, 6.18645], [10.31075, 10.31075, 4.1243], [8.2486, 8.2486, 8.2486], [8.2486, 10.31075, 10.31075], [10.31075, 8.2486, 10.31075], [10.31075, 10.31075, 8.2486]]}}, {"cell": "grain with one K", "site": "in place of one Au, 12 neighbours at 3.01 Å and the next at 4.08", "energy_from_the_grain_eV": 0.0, "k_mesh": [6, 6, 6], "energy_eV": -1410036.7718209284, "stress_GPa": [[-0.8979, 0.0, -0.0], [0.0, -0.8979, -0.0], [-0.0, -0.0, -0.8979]], "total_site_moment_bohr_magnetons": 0.0, "start_made_by": "relaxation in the learned potential PET-OMat", "start_angstrom": {"symbols": ["K", "Au", "Au", "Au", "Au", "Au", "Au", "Au", "Au", "Au", "Au", "Au", "Au", "Au", "Au", "Au", "Au", "Au", "Au", "Au", "Au", "Au", "Au", "Au", "Au", "Au", "Au", "Au", "Au", "Au", "Au", "Au", "Au", "Au", "Au", "Au", "Au", "Au", "Au", "Au", "Au", "Au", "Au", "Au", "Au", "Au", "Au", "Au", "Au", "Au", "Au", "Au", "Au", "Au", "Au", "Au", "Au", "Au", "Au", "Au", "Au", "Au", "Au", "Au", "Au", "Au", "Au", "Au", "Au", "Au", "Au", "Au", "Au", "Au", "Au", "Au", "Au", "Au", "Au", "Au", "Au", "Au", "Au", "Au", "Au", "Au", "Au", "Au", "Au", "Au", "Au", "Au", "Au", "Au", "Au", "Au", "Au", "Au", "Au", "Au", "Au", "Au", "Au", "Au", "Au", "Au", "Au", "Au"], "cell": [[12.3729, 0.0, 0.0], [0.0, 12.3729, 0.0], [0.0, 0.0, 12.3729]], "positions": [[0.001142, 0.002503, 0.005775], [0.001142, 2.140854, 2.144126], [2.139493, 0.002503, 2.144126], [2.139493, 2.140854, 0.005775], [0.001142, 0.002503, 4.07669], [0.001142, 2.04769, 6.192225], [2.046329, 0.002503, 6.192225], [2.07317, 2.074531, 4.148091], [0.001142, 0.002503, 8.307759], [0.001142, 2.140854, 10.240324], [2.139493, 0.002503, 10.240324], [2.07317, 2.074531, 8.236359], [0.001142, 4.073419, 0.005775], [0.001142, 6.188953, 2.050962], [2.07317, 4.144819, 2.077803], [2.046329, 6.188953, 0.005775], [0.001142, 4.16996, 4.173232], [0.001142, 6.188953, 6.192225], [2.071869, 4.127475, 6.192225], [2.071869, 6.188953, 4.130747], [0.001142, 4.16996, 8.211218], [0.001142, 6.188953, 10.333488], [2.07317, 4.144819, 10.306647], [2.071869, 6.188953, 8.253703], [0.001142, 8.304488, 0.005775], [0.001142, 10.237052, 2.144126], [2.07317, 8.233087, 2.077803], [2.139493, 10.237052, 0.005775], [0.001142, 8.207946, 4.173232], [0.001142, 10.330216, 6.192225], [2.071869, 8.250431, 6.192225], [2.07317, 10.303375, 4.148091], [0.001142, 8.207946, 8.211218], [0.001142, 10.237052, 10.240324], [2.07317, 8.233087, 10.306647], [2.07317, 10.303375, 8.236359], [4.072057, 0.002503, 0.005775], [4.143458, 2.074531, 2.077803], [6.187592, 0.002503, 2.050962], [6.187592, 2.04769, 0.005775], [4.168599, 0.002503, 4.173232], [4.126114, 2.073231, 6.192225], [6.187592, 0.002503, 6.192225], [6.187592, 2.073231, 4.130747], [4.168599, 0.002503, 8.211218], [4.143458, 2.074531, 10.306647], [6.187592, 0.002503, 10.333488], [6.187592, 2.073231, 8.253703], [4.168599, 4.16996, 0.005775], [4.126114, 6.188953, 2.076503], [6.187592, 4.127475, 2.076503], [6.187592, 6.188953, 0.005775], [4.129211, 4.130572, 4.133844], [4.128625, 6.188953, 6.192225], [6.187592, 4.129986, 6.192225], [6.187592, 6.188953, 4.133258], [4.129211, 4.130572, 8.250606], [4.126114, 6.188953, 10.307947], [6.187592, 4.127475, 10.307947], [6.187592, 6.188953, 8.251192], [4.168599, 8.207946, 0.005775], [4.143458, 10.303375, 2.077803], [6.187592, 8.250431, 2.076503], [6.187592, 10.330216, 0.005775], [4.129211, 8.247334, 4.133844], [4.126114, 10.304675, 6.192225], [6.187592, 8.24792, 6.192225], [6.187592, 10.304675, 4.130747], [4.129211, 8.247334, 8.250606], [4.143458, 10.303375, 10.306647], [6.187592, 8.250431, 10.307947], [6.187592, 10.304675, 8.253703], [8.303126, 0.002503, 0.005775], [8.231725, 2.074531, 2.077803], [10.23569, 0.002503, 2.144126], [10.23569, 2.140854, 0.005775], [8.206584, 0.002503, 4.173232], [8.249069, 2.073231, 6.192225], [10.328854, 0.002503, 6.192225], [10.302014, 2.074531, 4.148091], [8.206584, 0.002503, 8.211218], [8.231725, 2.074531, 10.306647], [10.23569, 0.002503, 10.240324], [10.302014, 2.074531, 8.236359], [8.206584, 4.16996, 0.005775], [8.249069, 6.188953, 2.076503], [10.302014, 4.144819, 2.077803], [10.328854, 6.188953, 0.005775], [8.245972, 4.130572, 4.133844], [8.246558, 6.188953, 6.192225], [10.303314, 4.127475, 6.192225], [10.303314, 6.188953, 4.130747], [8.245972, 4.130572, 8.250606], [8.249069, 6.188953, 10.307947], [10.302014, 4.144819, 10.306647], [10.303314, 6.188953, 8.253703], [8.206584, 8.207946, 0.005775], [8.231725, 10.303375, 2.077803], [10.302014, 8.233087, 2.077803], [10.23569, 10.237052, 0.005775], [8.245972, 8.247334, 4.133844], [8.249069, 10.304675, 6.192225], [10.303314, 8.250431, 6.192225], [10.302014, 10.303375, 4.148091], [8.245972, 8.247334, 8.250606], [8.231725, 10.303375, 10.306647], [10.302014, 8.233087, 10.306647], [10.302014, 10.303375, 8.236359]]}, "relaxed_by_dft_angstrom": {"symbols": ["K", "Au", "Au", "Au", "Au", "Au", "Au", "Au", "Au", "Au", "Au", "Au", "Au", "Au", "Au", "Au", "Au", "Au", "Au", "Au", "Au", "Au", "Au", "Au", "Au", "Au", "Au", "Au", "Au", "Au", "Au", "Au", "Au", "Au", "Au", "Au", "Au", "Au", "Au", "Au", "Au", "Au", "Au", "Au", "Au", "Au", "Au", "Au", "Au", "Au", "Au", "Au", "Au", "Au", "Au", "Au", "Au", "Au", "Au", "Au", "Au", "Au", "Au", "Au", "Au", "Au", "Au", "Au", "Au", "Au", "Au", "Au", "Au", "Au", "Au", "Au", "Au", "Au", "Au", "Au", "Au", "Au", "Au", "Au", "Au", "Au", "Au", "Au", "Au", "Au", "Au", "Au", "Au", "Au", "Au", "Au", "Au", "Au", "Au", "Au", "Au", "Au", "Au", "Au", "Au", "Au", "Au", "Au"], "cell": [[12.3729, 0.0, 0.0], [0.0, 12.3729, 0.0], [0.0, 0.0, 12.3729]], "positions": [[0.001142, 0.002503, 0.005775], [0.001142, 2.129531, 2.132803], [2.12817, 0.002503, 2.132803], [2.12817, 2.129531, 0.005775], [0.001142, 0.002503, 4.082449], [0.001142, 2.048823, 6.192225], [2.047462, 0.002503, 6.192225], [2.071021, 2.072382, 4.144811], [0.001142, 0.002503, 8.302001], [0.001142, 2.129531, 10.251647], [2.12817, 0.002503, 10.251647], [2.071021, 2.072382, 8.239639], [0.001142, 4.079177, 0.005775], [0.001142, 6.188953, 2.052095], [2.071021, 4.141539, 2.075654], [2.047462, 6.188953, 0.005775], [0.001142, 4.164567, 4.167839], [0.001142, 6.188953, 6.192225], [2.071104, 4.127039, 6.192225], [2.071104, 6.188953, 4.13031], [0.001142, 4.164567, 8.216611], [0.001142, 6.188953, 10.332355], [2.071021, 4.141539, 10.308796], [2.071104, 6.188953, 8.254139], [0.001142, 8.298729, 0.005775], [0.001142, 10.248375, 2.132803], [2.071021, 8.236367, 2.075654], [2.12817, 10.248375, 0.005775], [0.001142, 8.213339, 4.167839], [0.001142, 10.329083, 6.192225], [2.071104, 8.250868, 6.192225], [2.071021, 10.305524, 4.144811], [0.001142, 8.213339, 8.216611], [0.001142, 10.248375, 10.251647], [2.071021, 8.236367, 10.308796], [2.071021, 10.305524, 8.239639], [4.077816, 0.002503, 0.005775], [4.140178, 2.072382, 2.075654], [6.187592, 0.002503, 2.052095], [6.187592, 2.048823, 0.005775], [4.163206, 0.002503, 4.167839], [4.125677, 2.072466, 6.192225], [6.187592, 0.002503, 6.192225], [6.187592, 2.072466, 4.13031], [4.163206, 0.002503, 8.216611], [4.140178, 2.072382, 10.308796], [6.187592, 0.002503, 10.332355], [6.187592, 2.072466, 8.254139], [4.163206, 4.164567, 0.005775], [4.125677, 6.188953, 2.075738], [6.187592, 4.127039, 2.075738], [6.187592, 6.188953, 0.005775], [4.127454, 4.128815, 4.132087], [4.129255, 6.188953, 6.192225], [6.187592, 4.130616, 6.192225], [6.187592, 6.188953, 4.133888], [4.127454, 4.128815, 8.252363], [4.125677, 6.188953, 10.308712], [6.187592, 4.127039, 10.308712], [6.187592, 6.188953, 8.250562], [4.163206, 8.213339, 0.005775], [4.140178, 10.305524, 2.075654], [6.187592, 8.250868, 2.075738], [6.187592, 10.329083, 0.005775], [4.127454, 8.249091, 4.132087], [4.125677, 10.30544, 6.192225], [6.187592, 8.24729, 6.192225], [6.187592, 10.30544, 4.13031], [4.127454, 8.249091, 8.252363], [4.140178, 10.305524, 10.308796], [6.187592, 8.250868, 10.308712], [6.187592, 10.30544, 8.254139], [8.297368, 0.002503, 0.005775], [8.235006, 2.072382, 2.075654], [10.247013, 0.002503, 2.132803], [10.247013, 2.129531, 0.005775], [8.211977, 0.002503, 4.167839], [8.249506, 2.072466, 6.192225], [10.327722, 0.002503, 6.192225], [10.304163, 2.072382, 4.144811], [8.211977, 0.002503, 8.216611], [8.235006, 2.072382, 10.308796], [10.247013, 0.002503, 10.251647], [10.304163, 2.072382, 8.239639], [8.211977, 4.164567, 0.005775], [8.249506, 6.188953, 2.075738], [10.304163, 4.141539, 2.075654], [10.327722, 6.188953, 0.005775], [8.24773, 4.128815, 4.132087], [8.245929, 6.188953, 6.192225], [10.304079, 4.127039, 6.192225], [10.304079, 6.188953, 4.13031], [8.24773, 4.128815, 8.252363], [8.249506, 6.188953, 10.308712], [10.304163, 4.141539, 10.308796], [10.304079, 6.188953, 8.254139], [8.211977, 8.213339, 0.005775], [8.235006, 10.305524, 2.075654], [10.304163, 8.236367, 2.075654], [10.247013, 10.248375, 0.005775], [8.24773, 8.249091, 4.132087], [8.249506, 10.30544, 6.192225], [10.304079, 8.250868, 6.192225], [10.304163, 10.305524, 4.144811], [8.24773, 8.249091, 8.252363], [8.235006, 10.305524, 10.308796], [10.304163, 8.236367, 10.308796], [10.304163, 10.305524, 8.239639]]}}, {"cell": "clean Σ9(221) tilt boundary", "k_mesh": [4, 4, 2], "energy_eV": -1263693.6479817806, "stress_GPa": [[1.8215, -0.0, -0.0], [-0.0, 0.8446, -0.0224], [-0.0, -0.0224, 0.1522]], "total_site_moment_bohr_magnetons": 0.0, "start_made_by": "relaxation in the learned potential PET-OMat", "start_angstrom": {"symbols": ["Au", "Au", "Au", "Au", "Au", "Au", "Au", "Au", "Au", "Au", "Au", "Au", "Au", "Au", "Au", "Au", "Au", "Au", "Au", "Au", "Au", "Au", "Au", "Au", "Au", "Au", "Au", "Au", "Au", "Au", "Au", "Au", "Au", "Au", "Au", "Au", "Au", "Au", "Au", "Au", "Au", "Au", "Au", "Au", "Au", "Au", "Au", "Au", "Au", "Au", "Au", "Au", "Au", "Au", "Au", "Au", "Au", "Au", "Au", "Au", "Au", "Au", "Au", "Au", "Au", "Au", "Au", "Au", "Au", "Au", "Au", "Au", "Au", "Au", "Au", "Au", "Au", "Au", "Au", "Au", "Au", "Au", "Au", "Au", "Au", "Au", "Au", "Au", "Au", "Au", "Au", "Au", "Au", "Au", "Au", "Au"], "cell": [[8.748961, -0.0, -0.0], [-0.0, 8.748961, -0.0], [-0.0, 0.874896, 22.723757]], "positions": [[0.733412, 8.960013, 17.651786], [2.191572, 2.654693, 18.190773], [0.733412, 5.008933, 18.8799], [2.191572, 7.443583, 19.701152], [0.733412, 1.157521, 20.371398], [2.191572, 3.588873, 20.951993], [0.733412, 5.997183, 21.730097], [2.191572, 8.419217, 22.417087], [0.733412, 1.274692, 0.333305], [2.191572, 3.696726, 1.020296], [0.733412, 6.105035, 1.798399], [2.191572, 8.536388, 2.378995], [0.733412, 2.250326, 3.049241], [2.191572, 4.684976, 3.870492], [0.733412, 7.039216, 4.559619], [2.191572, 0.733896, 5.098607], [2.191572, 6.579051, 16.989356], [0.733412, 2.227644, 15.759791], [2.191572, 4.598527, 15.063931], [0.733412, 7.06246, 14.569688], [2.191572, 0.665099, 13.858661], [0.733412, 3.07793, 13.030464], [2.191572, 5.591557, 12.386317], [0.733412, 8.031318, 11.790418], [2.191572, 1.662591, 10.959975], [0.733412, 4.102352, 10.364076], [2.191572, 6.615979, 9.719929], [0.733412, 9.02881, 8.891731], [2.191572, 2.631449, 8.180705], [0.733412, 5.095382, 7.686462], [2.191572, 7.466265, 6.990602], [0.733412, 3.114858, 5.761037], [3.649732, 8.960013, 17.651786], [5.107893, 2.654693, 18.190773], [3.649732, 5.008933, 18.8799], [5.107893, 7.443583, 19.701152], [3.649732, 1.157521, 20.371398], [5.107893, 3.588873, 20.951993], [3.649732, 5.997183, 21.730097], [5.107893, 8.419217, 22.417087], [3.649732, 1.274692, 0.333305], [5.107893, 3.696726, 1.020296], [3.649732, 6.105035, 1.798399], [5.107893, 8.536388, 2.378995], [3.649732, 2.250326, 3.049241], [5.107893, 4.684976, 3.870492], [3.649732, 7.039216, 4.559619], [5.107893, 0.733896, 5.098607], [5.107893, 6.579051, 16.989356], [3.649732, 2.227644, 15.759791], [5.107893, 4.598527, 15.063931], [3.649732, 7.06246, 14.569688], [5.107893, 0.665099, 13.858661], [3.649732, 3.07793, 13.030464], [5.107893, 5.591557, 12.386317], [3.649732, 8.031318, 11.790418], [5.107893, 1.662591, 10.959975], [3.649732, 4.102352, 10.364076], [5.107893, 6.615979, 9.719929], [3.649732, 9.02881, 8.891731], [5.107893, 2.631449, 8.180705], [3.649732, 5.095382, 7.686462], [5.107893, 7.466265, 6.990602], [3.649732, 3.114858, 5.761037], [6.566053, 8.960013, 17.651786], [8.024213, 2.654693, 18.190773], [6.566053, 5.008933, 18.8799], [8.024213, 7.443583, 19.701152], [6.566053, 1.157521, 20.371398], [8.024213, 3.588873, 20.951993], [6.566053, 5.997183, 21.730097], [8.024213, 8.419217, 22.417087], [6.566053, 1.274692, 0.333305], [8.024213, 3.696726, 1.020296], [6.566053, 6.105035, 1.798399], [8.024213, 8.536388, 2.378995], [6.566053, 2.250326, 3.049241], [8.024213, 4.684976, 3.870492], [6.566053, 7.039216, 4.559619], [8.024213, 0.733896, 5.098607], [8.024213, 6.579051, 16.989356], [6.566053, 2.227644, 15.759791], [8.024213, 4.598527, 15.063931], [6.566053, 7.06246, 14.569688], [8.024213, 0.665099, 13.858661], [6.566053, 3.07793, 13.030464], [8.024213, 5.591557, 12.386317], [6.566053, 8.031318, 11.790418], [8.024213, 1.662591, 10.959975], [6.566053, 4.102352, 10.364076], [8.024213, 6.615979, 9.719929], [6.566053, 9.02881, 8.891731], [8.024213, 2.631449, 8.180705], [6.566053, 5.095382, 7.686462], [8.024213, 7.466265, 6.990602], [6.566053, 3.114858, 5.761037]]}, "relaxed_by_dft_angstrom": {"symbols": ["Au", "Au", "Au", "Au", "Au", "Au", "Au", "Au", "Au", "Au", "Au", "Au", "Au", "Au", "Au", "Au", "Au", "Au", "Au", "Au", "Au", "Au", "Au", "Au", "Au", "Au", "Au", "Au", "Au", "Au", "Au", "Au", "Au", "Au", "Au", "Au", "Au", "Au", "Au", "Au", "Au", "Au", "Au", "Au", "Au", "Au", "Au", "Au", "Au", "Au", "Au", "Au", "Au", "Au", "Au", "Au", "Au", "Au", "Au", "Au", "Au", "Au", "Au", "Au", "Au", "Au", "Au", "Au", "Au", "Au", "Au", "Au", "Au", "Au", "Au", "Au", "Au", "Au", "Au", "Au", "Au", "Au", "Au", "Au", "Au", "Au", "Au", "Au", "Au", "Au", "Au", "Au", "Au", "Au", "Au", "Au"], "cell": [[8.748961, 0.0, 0.0], [0.0, 8.748961, 0.0], [0.0, 0.874896, 22.723757]], "positions": [[0.733412, 8.955521, 17.629233], [2.191572, 2.656861, 18.177018], [0.733412, 5.007063, 18.882518], [2.191572, 7.455437, 19.694462], [0.733412, 1.166417, 20.348328], [2.191572, 3.591299, 20.96301], [0.733412, 6.002419, 21.722182], [2.191572, 8.431066, 22.413244], [0.733412, 1.262843, 0.337149], [2.191572, 3.69149, 1.02821], [0.733412, 6.10261, 1.787383], [2.191572, 8.527492, 2.402065], [0.733412, 2.238472, 3.055931], [2.191572, 4.686846, 3.867875], [0.733412, 7.037048, 4.573375], [2.191572, 0.738388, 5.12116], [2.191572, 6.568374, 16.993431], [0.733412, 2.22723, 15.748321], [2.191572, 4.59751, 15.075037], [0.733412, 7.068918, 14.577137], [2.191572, 0.666951, 13.856788], [0.733412, 3.088457, 13.025806], [2.191572, 5.590352, 12.39871], [0.733412, 8.030089, 11.785881], [2.191572, 1.66382, 10.964511], [0.733412, 4.103557, 10.351683], [2.191572, 6.605452, 9.724587], [0.733412, 9.026958, 8.893605], [2.191572, 2.624991, 8.173255], [0.733412, 5.096399, 7.675355], [2.191572, 7.466679, 7.002071], [0.733412, 3.125535, 5.756962], [3.649732, 8.955521, 17.629233], [5.107893, 2.656861, 18.177018], [3.649732, 5.007063, 18.882518], [5.107893, 7.455437, 19.694462], [3.649732, 1.166417, 20.348328], [5.107893, 3.591299, 20.96301], [3.649732, 6.002419, 21.722182], [5.107893, 8.431066, 22.413244], [3.649732, 1.262843, 0.337149], [5.107893, 3.69149, 1.02821], [3.649732, 6.10261, 1.787383], [5.107893, 8.527492, 2.402065], [3.649732, 2.238472, 3.055931], [5.107893, 4.686846, 3.867875], [3.649732, 7.037048, 4.573375], [5.107893, 0.738388, 5.12116], [5.107893, 6.568374, 16.993431], [3.649732, 2.22723, 15.748321], [5.107893, 4.59751, 15.075037], [3.649732, 7.068918, 14.577137], [5.107893, 0.666951, 13.856788], [3.649732, 3.088457, 13.025806], [5.107893, 5.590352, 12.39871], [3.649732, 8.030089, 11.785881], [5.107893, 1.66382, 10.964511], [3.649732, 4.103557, 10.351683], [5.107893, 6.605452, 9.724587], [3.649732, 9.026958, 8.893605], [5.107893, 2.624991, 8.173255], [3.649732, 5.096399, 7.675355], [5.107893, 7.466679, 7.002071], [3.649732, 3.125535, 5.756962], [6.566053, 8.955521, 17.629233], [8.024213, 2.656861, 18.177018], [6.566053, 5.007063, 18.882518], [8.024213, 7.455437, 19.694462], [6.566053, 1.166417, 20.348328], [8.024213, 3.591299, 20.96301], [6.566053, 6.002419, 21.722182], [8.024213, 8.431066, 22.413244], [6.566053, 1.262843, 0.337149], [8.024213, 3.69149, 1.02821], [6.566053, 6.10261, 1.787383], [8.024213, 8.527492, 2.402065], [6.566053, 2.238472, 3.055931], [8.024213, 4.686846, 3.867875], [6.566053, 7.037048, 4.573375], [8.024213, 0.738388, 5.12116], [8.024213, 6.568374, 16.993431], [6.566053, 2.22723, 15.748321], [8.024213, 4.59751, 15.075037], [6.566053, 7.068918, 14.577137], [8.024213, 0.666951, 13.856788], [6.566053, 3.088457, 13.025806], [8.024213, 5.590352, 12.39871], [6.566053, 8.030089, 11.785881], [8.024213, 1.66382, 10.964511], [6.566053, 4.103557, 10.351683], [8.024213, 6.605452, 9.724587], [6.566053, 9.026958, 8.893605], [8.024213, 2.624991, 8.173255], [6.566053, 5.096399, 7.675355], [8.024213, 7.466679, 7.002071], [6.566053, 3.125535, 5.756962]]}}, {"cell": "Σ9(221) tilt boundary with one K", "site": "in place of one Au, 0.9 Å from site 3, with like sites only 2.92 Å apart, 17 neighbours at 3.12–4.04 Å and the next at 4.56", "energy_from_the_grain_eV": -1.047, "k_mesh": [4, 4, 2], "energy_eV": -1252073.0225009678, "stress_GPa": [[0.6067, -0.0, -0.0], [-0.0, -0.2006, 0.0731], [-0.0, 0.0731, -1.0983]], "total_site_moment_bohr_magnetons": 0.0, "start_made_by": "relaxation in the learned potential PET-OMat", "start_angstrom": {"symbols": ["Au", "Au", "Au", "Au", "Au", "Au", "Au", "Au", "Au", "Au", "Au", "Au", "Au", "Au", "Au", "Au", "Au", "Au", "Au", "Au", "Au", "Au", "Au", "Au", "Au", "Au", "Au", "Au", "Au", "Au", "Au", "Au", "Au", "Au", "Au", "Au", "Au", "Au", "Au", "Au", "Au", "Au", "Au", "Au", "Au", "Au", "Au", "Au", "Au", "Au", "Au", "Au", "Au", "Au", "Au", "Au", "Au", "Au", "Au", "Au", "Au", "Au", "Au", "Au", "Au", "Au", "Au", "Au", "Au", "Au", "Au", "Au", "Au", "Au", "Au", "Au", "Au", "Au", "Au", "K", "Au", "Au", "Au", "Au", "Au", "Au", "Au", "Au", "Au", "Au", "Au", "Au", "Au", "Au", "Au", "Au"], "cell": [[8.748961, 0.0, 0.0], [0.0, 8.748961, 0.0], [0.0, 0.874896, 22.723757]], "positions": [[0.736901, 8.957485, 17.636137], [2.196925, 2.667287, 18.185371], [0.734246, 5.014817, 18.881871], [2.193775, 7.477321, 19.680662], [0.738741, 1.199577, 20.336296], [2.191113, 3.61704, 20.9605], [0.727968, 6.025361, 21.688727], [2.201531, 8.477142, 22.374066], [0.717164, 1.294925, 0.342858], [2.193845, 3.718141, 0.982212], [0.73505, 6.151585, 1.657288], [2.222878, 8.627338, 2.349754], [0.712709, 2.20715, 3.147234], [2.206637, 4.666149, 3.699488], [0.955448, 7.178517, 4.298441], [2.257697, 0.803624, 5.155449], [2.192211, 6.571935, 17.002952], [0.739964, 2.230054, 15.786445], [2.194725, 4.603519, 15.097315], [0.741341, 7.075285, 14.604537], [2.200289, 0.685079, 13.876325], [0.742376, 3.075364, 13.105309], [2.220577, 5.626627, 12.438693], [0.738183, 8.048833, 11.834461], [2.234586, 1.707721, 10.933203], [0.744608, 4.106601, 10.533351], [2.210699, 6.652515, 9.772268], [0.699666, 9.003991, 9.0234], [2.187534, 2.44482, 8.015216], [0.86401, 4.998129, 7.957023], [1.871898, 7.488954, 7.000701], [0.740447, 3.374241, 5.734424], [3.650676, 8.962154, 17.601221], [5.104427, 2.667287, 18.185371], [3.650676, 5.01694, 18.875376], [5.107578, 7.477321, 19.680662], [3.650676, 1.19134, 20.310963], [5.110239, 3.61704, 20.9605], [3.650676, 6.038593, 21.687793], [5.099822, 8.477142, 22.374066], [3.650676, 1.309776, 0.291533], [5.107507, 3.718141, 0.982212], [3.650676, 6.201867, 1.772741], [5.078474, 8.627338, 2.349754], [3.650676, 2.256705, 3.034134], [5.094715, 4.666149, 3.699488], [3.650676, 6.759676, 4.987109], [5.043655, 0.803624, 5.155449], [5.109141, 6.571935, 17.002952], [3.650676, 2.247158, 15.747701], [5.106627, 4.603519, 15.097315], [3.650676, 7.08929, 14.598504], [5.101063, 0.685079, 13.876325], [3.650676, 3.128582, 13.005854], [5.080775, 5.626627, 12.438693], [3.650676, 8.093548, 11.79495], [5.066766, 1.707721, 10.933203], [3.650676, 4.124649, 10.248701], [5.090653, 6.652515, 9.772268], [3.650676, 8.93288, 8.753472], [5.113819, 2.44482, 8.015216], [3.650676, 5.21511, 7.624188], [5.429455, 7.488954, 7.000701], [3.650676, 3.252405, 5.718788], [6.564451, 8.957485, 17.636137], [8.025157, 2.660323, 18.202436], [6.567106, 5.014817, 18.881871], [8.025157, 7.47483, 19.682517], [6.562611, 1.199577, 20.336296], [8.025157, 3.618255, 20.972826], [6.573385, 6.025361, 21.688727], [8.025157, 8.492557, 22.368371], [6.584188, 1.294925, 0.342858], [8.025157, 3.678257, 1.028433], [6.566302, 6.151585, 1.657288], [8.025157, 8.581513, 2.463712], [6.588643, 2.20715, 3.147234], [8.025157, 4.710686, 3.674135], [6.345905, 7.178517, 4.298441], [8.025157, 0.560865, 6.048403], [8.025157, 6.582341, 17.005947], [6.561388, 2.230054, 15.786445], [8.025157, 4.593123, 15.140744], [6.560012, 7.075285, 14.604537], [8.025157, 0.659274, 13.922617], [6.558976, 3.075364, 13.105309], [8.025157, 5.627971, 12.492836], [6.563169, 8.048833, 11.834461], [8.025157, 1.667828, 11.067734], [6.556744, 4.106601, 10.533351], [8.025157, 6.613891, 9.736329], [6.601687, 9.003991, 9.0234], [8.025157, 2.684624, 8.330005], [6.437342, 4.998129, 7.957023], [8.025157, 6.100416, 6.113567], [6.560905, 3.374241, 5.734424]]}, "relaxed_by_dft_angstrom": {"symbols": ["Au", "Au", "Au", "Au", "Au", "Au", "Au", "Au", "Au", "Au", "Au", "Au", "Au", "Au", "Au", "Au", "Au", "Au", "Au", "Au", "Au", "Au", "Au", "Au", "Au", "Au", "Au", "Au", "Au", "Au", "Au", "Au", "Au", "Au", "Au", "Au", "Au", "Au", "Au", "Au", "Au", "Au", "Au", "Au", "Au", "Au", "Au", "Au", "Au", "Au", "Au", "Au", "Au", "Au", "Au", "Au", "Au", "Au", "Au", "Au", "Au", "Au", "Au", "Au", "Au", "Au", "Au", "Au", "Au", "Au", "Au", "Au", "Au", "Au", "Au", "Au", "Au", "Au", "Au", "K", "Au", "Au", "Au", "Au", "Au", "Au", "Au", "Au", "Au", "Au", "Au", "Au", "Au", "Au", "Au", "Au"], "cell": [[8.748961, 0.0, 0.0], [0.0, 8.748961, 0.0], [0.0, 0.874896, 22.723757]], "positions": [[0.735951, 8.960763, 17.633776], [2.19604, 2.671671, 18.182085], [0.734049, 5.016626, 18.878154], [2.193358, 7.47839, 19.686579], [0.738763, 1.193194, 20.339655], [2.189524, 3.617829, 20.949706], [0.729337, 6.021796, 21.693773], [2.200975, 8.470717, 22.378179], [0.714984, 1.30357, 0.334165], [2.193328, 3.721464, 0.984858], [0.732552, 6.145212, 1.672292], [2.220358, 8.628703, 2.330146], [0.70849, 2.217682, 3.138462], [2.203691, 4.658566, 3.724214], [0.954937, 7.173617, 4.293843], [2.251532, 0.792071, 5.12732], [2.193419, 6.582519, 17.00703], [0.739353, 2.234892, 15.783483], [2.192905, 4.611903, 15.100885], [0.73957, 7.081508, 14.604248], [2.197698, 0.68734, 13.873988], [0.745314, 3.082083, 13.100353], [2.217098, 5.622626, 12.440865], [0.734311, 8.046287, 11.829947], [2.22617, 1.697176, 10.948752], [0.747566, 4.113114, 10.525401], [2.205253, 6.643777, 9.77474], [0.693684, 9.003164, 9.010333], [2.200166, 2.448584, 8.048433], [0.884443, 4.99375, 7.941182], [1.896937, 7.510052, 7.003267], [0.740533, 3.329446, 5.748742], [3.650676, 8.970259, 17.607696], [5.105312, 2.671671, 18.182085], [3.650676, 5.021852, 18.877165], [5.107994, 7.47839, 19.686579], [3.650676, 1.194558, 20.319309], [5.111828, 3.617829, 20.949706], [3.650676, 6.035584, 21.699189], [5.100377, 8.470717, 22.378179], [3.650676, 1.320658, 0.287021], [5.108024, 3.721464, 0.984858], [3.650676, 6.196222, 1.787667], [5.080994, 8.628703, 2.330146], [3.650676, 2.259769, 3.029584], [5.097661, 4.658566, 3.724214], [3.650676, 6.762225, 4.969649], [5.04982, 0.792071, 5.12732], [5.107933, 6.582519, 17.00703], [3.650676, 2.251819, 15.746186], [5.108447, 4.611903, 15.100885], [3.650676, 7.098299, 14.603559], [5.103654, 0.68734, 13.873988], [3.650676, 3.130715, 13.009378], [5.084254, 5.622626, 12.440865], [3.650676, 8.077036, 11.802191], [5.075182, 1.697176, 10.948752], [3.650676, 4.109909, 10.249072], [5.0961, 6.643777, 9.77474], [3.650676, 8.927299, 8.81487], [5.101187, 2.448584, 8.048433], [3.650676, 5.21926, 7.621667], [5.404415, 7.510052, 7.003267], [3.650676, 3.23123, 5.728923], [6.565401, 8.960763, 17.633776], [8.025157, 2.659072, 18.199157], [6.567304, 5.016626, 18.878154], [8.025157, 7.47104, 19.682335], [6.562589, 1.193194, 20.339655], [8.025157, 3.617021, 20.963401], [6.572015, 6.021796, 21.693773], [8.025157, 8.483799, 22.370781], [6.586368, 1.30357, 0.334165], [8.025157, 3.690931, 1.032233], [6.5688, 6.145212, 1.672292], [8.025157, 8.584132, 2.451764], [6.592862, 2.217682, 3.138462], [8.025157, 4.709488, 3.715847], [6.346415, 7.173617, 4.293843], [8.025157, 0.54697, 6.01949], [8.025157, 6.579208, 17.004924], [6.561999, 2.234892, 15.783483], [8.025157, 4.597885, 15.123007], [6.561782, 7.081508, 14.604248], [8.025157, 0.668101, 13.90939], [6.556038, 3.082083, 13.100353], [8.025157, 5.635493, 12.474995], [6.567041, 8.046287, 11.829947], [8.025157, 1.678994, 11.058102], [6.553787, 4.113114, 10.525401], [8.025157, 6.611804, 9.7038], [6.607669, 9.003164, 9.010333], [8.025157, 2.687879, 8.315685], [6.41691, 4.99375, 7.941182], [8.025157, 6.132988, 6.131848], [6.560819, 3.329446, 5.748742]]}}, {"cell": "Σ9(221) tilt boundary with one K", "site": "interstitial, with like sites only 2.76 Å apart, 12 neighbours at 3.07–3.47 Å and the next at 3.82", "energy_from_the_grain_eV": -0.831, "k_mesh": [4, 4, 2], "energy_eV": -1265235.8775223813, "stress_GPa": [[-0.3979, -0.0767, -0.2884], [-0.0767, -2.4989, 0.1887], [-0.2884, 0.1887, -3.427]], "total_site_moment_bohr_magnetons": 0.0, "start_made_by": "relaxation in the learned potential PET-OMat", "start_angstrom": {"symbols": ["Au", "Au", "Au", "Au", "Au", "Au", "Au", "Au", "Au", "Au", "Au", "Au", "Au", "Au", "Au", "Au", "Au", "Au", "Au", "Au", "Au", "Au", "Au", "Au", "Au", "Au", "Au", "Au", "Au", "Au", "Au", "Au", "Au", "Au", "Au", "Au", "Au", "Au", "Au", "Au", "Au", "Au", "Au", "Au", "Au", "Au", "Au", "Au", "Au", "Au", "Au", "Au", "Au", "Au", "Au", "Au", "Au", "Au", "Au", "Au", "Au", "Au", "Au", "Au", "Au", "Au", "Au", "Au", "Au", "Au", "Au", "Au", "Au", "Au", "Au", "Au", "Au", "Au", "Au", "Au", "Au", "Au", "Au", "Au", "Au", "Au", "Au", "Au", "Au", "Au", "Au", "Au", "Au", "Au", "Au", "Au", "K"], "cell": [[8.748961, 0.0, 0.0], [0.0, 8.748961, 0.0], [0.0, 0.874896, 22.723757]], "positions": [[0.74011, 8.980046, 17.610884], [2.200444, 2.687945, 18.194977], [0.734204, 5.033583, 18.890279], [2.158037, 7.508222, 19.672784], [0.686988, 1.224644, 20.295586], [2.143272, 3.645625, 20.925198], [0.641656, 6.072699, 21.647236], [2.1056, 8.506021, 22.321928], [0.608975, 1.333859, 0.252936], [2.044435, 3.75543, 0.881456], [0.542566, 6.183792, 1.613554], [2.008586, 8.577346, 2.266362], [0.502609, 2.259509, 2.970098], [1.950607, 4.681367, 3.537548], [0.335166, 7.145565, 4.270853], [1.866802, 0.697617, 4.936654], [2.19944, 6.589493, 17.023805], [0.769234, 2.280916, 15.7941], [2.224771, 4.611683, 15.144455], [0.76365, 7.050881, 14.612153], [2.23099, 0.663059, 13.932827], [0.852488, 3.091448, 13.085218], [2.306528, 5.556777, 12.472785], [0.831503, 7.950667, 11.900663], [2.367958, 1.656033, 10.993122], [0.934401, 4.015913, 10.387369], [2.491951, 6.486229, 9.770736], [0.902871, 8.75226, 9.188345], [2.252747, 1.70013, 7.55118], [1.496957, 5.535961, 6.081938], [2.548635, 7.771591, 7.0946], [0.480801, 3.027544, 5.683304], [3.6543, 8.970854, 17.645926], [5.122028, 2.709779, 18.164403], [3.646583, 5.040421, 18.880853], [5.091453, 7.516833, 19.710132], [3.619968, 1.229123, 20.292372], [5.064045, 3.660242, 20.93981], [3.583458, 6.06838, 21.657904], [5.035787, 8.497614, 22.350355], [3.537199, 1.323201, 0.231219], [4.989016, 3.780064, 0.967561], [3.513997, 6.173227, 1.6698], [4.911008, 8.591776, 2.253981], [3.409798, 2.348353, 2.871065], [4.921364, 4.769806, 3.809507], [3.369211, 7.066066, 4.468746], [4.654055, 0.901981, 4.794141], [5.117625, 6.625788, 17.075083], [3.650402, 2.214721, 15.802708], [5.125261, 4.559512, 15.339888], [3.680409, 7.082012, 14.663556], [5.161931, 0.67925, 13.977725], [3.744237, 3.054125, 13.145174], [5.211507, 5.482078, 12.74464], [3.74001, 8.020278, 11.93873], [5.300453, 1.636133, 11.108081], [3.917286, 4.045344, 10.526106], [5.337805, 6.397235, 10.16706], [3.978627, 8.828917, 9.173025], [5.003056, 2.58874, 8.245173], [2.583398, 4.280059, 8.170869], [5.792454, 8.83729, 6.9947], [3.453966, 3.32509, 5.660415], [6.583871, 8.979582, 17.623839], [8.033799, 2.69262, 18.190779], [6.568616, 5.045235, 18.89624], [7.986781, 7.521222, 19.68173], [6.523295, 1.247752, 20.302382], [7.968723, 3.658125, 20.952204], [6.505291, 6.071476, 21.709701], [7.912316, 8.531105, 22.350175], [6.446107, 1.365551, 0.286664], [7.889301, 3.769699, 1.015316], [6.427443, 6.170382, 1.772225], [7.798473, 8.659596, 2.30999], [6.37438, 2.346238, 3.027679], [7.750937, 4.73101, 3.924987], [6.226263, 7.222242, 4.501011], [7.764539, 0.730054, 5.135955], [8.065613, 6.572074, 17.044024], [6.616921, 2.24541, 15.783579], [8.038106, 4.61562, 15.128871], [6.596854, 7.099165, 14.737022], [8.114835, 0.686168, 13.982374], [6.688558, 3.078288, 13.058383], [8.10101, 5.473225, 12.441849], [6.71094, 7.959569, 12.091159], [8.232269, 1.666501, 11.055946], [6.767066, 3.933082, 10.079063], [8.290779, 6.338222, 9.802002], [6.798381, 8.618356, 9.435716], [7.932035, 1.904098, 7.973239], [8.197494, 4.602131, 7.713726], [8.250662, 7.370774, 7.056431], [6.323628, 3.111293, 5.821505], [5.187885, 5.769898, 7.146869]]}, "relaxed_by_dft_angstrom": {"symbols": ["Au", "Au", "Au", "Au", "Au", "Au", "Au", "Au", "Au", "Au", "Au", "Au", "Au", "Au", "Au", "Au", "Au", "Au", "Au", "Au", "Au", "Au", "Au", "Au", "Au", "Au", "Au", "Au", "Au", "Au", "Au", "Au", "Au", "Au", "Au", "Au", "Au", "Au", "Au", "Au", "Au", "Au", "Au", "Au", "Au", "Au", "Au", "Au", "Au", "Au", "Au", "Au", "Au", "Au", "Au", "Au", "Au", "Au", "Au", "Au", "Au", "Au", "Au", "Au", "Au", "Au", "Au", "Au", "Au", "Au", "Au", "Au", "Au", "Au", "Au", "Au", "Au", "Au", "Au", "Au", "Au", "Au", "Au", "Au", "Au", "Au", "Au", "Au", "Au", "Au", "Au", "Au", "Au", "Au", "Au", "Au", "K"], "cell": [[8.748961, 0.0, 0.0], [0.0, 8.748961, 0.0], [0.0, 0.874896, 22.723757]], "positions": [[0.731893, 8.990788, 17.609666], [2.196279, 2.690727, 18.200224], [0.728468, 5.040535, 18.88296], [2.147458, 7.511322, 19.674986], [0.682364, 1.222184, 20.304239], [2.135138, 3.649633, 20.92055], [0.636848, 6.073119, 21.653167], [2.101381, 8.498612, 22.337558], [0.614083, 1.338874, 0.252911], [2.041102, 3.762743, 0.894645], [0.550667, 6.173499, 1.640136], [2.016568, 8.584617, 2.272163], [0.514195, 2.270065, 2.973887], [1.972508, 4.675614, 3.578682], [0.345415, 7.15346, 4.270272], [1.881589, 0.69896, 4.944943], [2.192393, 6.601019, 17.019721], [0.772493, 2.291359, 15.795615], [2.230492, 4.617739, 15.135904], [0.762543, 7.053076, 14.613296], [2.2309, 0.658079, 13.939117], [0.85861, 3.081346, 13.085896], [2.308588, 5.556636, 12.459091], [0.82478, 7.951203, 11.901882], [2.364663, 1.642554, 10.995383], [0.941304, 4.020139, 10.39585], [2.488515, 6.49475, 9.762701], [0.889081, 8.737997, 9.179094], [2.231544, 1.712029, 7.589154], [1.490591, 5.545062, 6.118536], [2.562876, 7.768363, 7.100101], [0.486865, 3.024895, 5.696572], [3.647056, 8.97858, 17.640809], [5.117308, 2.719723, 18.156059], [3.636265, 5.047642, 18.873837], [5.076407, 7.516239, 19.704146], [3.612809, 1.226517, 20.298946], [5.053734, 3.658397, 20.924148], [3.57361, 6.064656, 21.666041], [5.023894, 8.492197, 22.352028], [3.53086, 1.332318, 0.236193], [4.985438, 3.772961, 0.966131], [3.516322, 6.166204, 1.693646], [4.917315, 8.585314, 2.250348], [3.418153, 2.351398, 2.881948], [4.939294, 4.760396, 3.826501], [3.389123, 7.064307, 4.480437], [4.668464, 0.894172, 4.790182], [5.108567, 6.630782, 17.066657], [3.651159, 2.225375, 15.799926], [5.131917, 4.565653, 15.319251], [3.679263, 7.073817, 14.656273], [5.159768, 0.675484, 13.983335], [3.749845, 3.050835, 13.140367], [5.219032, 5.490085, 12.719705], [3.737203, 8.011467, 11.944564], [5.301563, 1.631034, 11.120986], [3.924684, 4.03054, 10.525731], [5.331214, 6.40177, 10.1368], [3.97882, 8.839916, 9.180007], [5.021619, 2.575691, 8.237769], [2.59475, 4.282271, 8.181239], [5.791496, 8.8011, 6.99151], [3.471051, 3.305677, 5.690271], [6.572226, 8.989704, 17.617871], [8.030371, 2.703371, 18.189272], [6.56094, 5.054972, 18.887857], [7.975595, 7.526499, 19.684399], [6.513876, 1.244756, 20.301661], [7.962078, 3.657703, 20.940237], [6.492039, 6.066769, 21.704636], [7.911312, 8.519154, 22.35396], [6.439738, 1.358509, 0.274328], [7.886626, 3.759908, 0.993869], [6.425336, 6.165692, 1.761185], [7.809448, 8.657535, 2.289251], [6.381238, 2.331787, 3.014343], [7.776532, 4.717399, 3.877209], [6.248427, 7.201142, 4.502098], [7.765216, 0.734325, 5.118404], [8.060427, 6.591654, 17.047294], [6.622096, 2.255072, 15.775907], [8.047572, 4.624321, 15.133791], [6.598755, 7.099519, 14.738121], [8.116454, 0.686394, 13.976687], [6.700053, 3.081126, 13.057925], [8.110507, 5.483556, 12.442536], [6.701331, 7.952469, 12.098021], [8.23577, 1.676534, 11.040901], [6.76524, 3.932828, 10.095066], [8.280843, 6.343899, 9.796003], [6.797584, 8.625348, 9.443882], [7.928326, 1.90923, 7.971407], [8.166423, 4.603273, 7.720934], [8.225755, 7.361765, 7.035024], [6.340714, 3.134409, 5.816767], [5.180802, 5.759776, 7.142736]]}}, {"cell": "Σ9(221) tilt boundary with one K", "site": "in place of one Au, 0.9 Å from site 10, with like sites only 2.92 Å apart, 16 neighbours at 3.08–3.87 Å and the next at 4.68", "energy_from_the_grain_eV": -0.715, "k_mesh": [4, 4, 2], "energy_eV": -1252072.6773499371, "stress_GPa": [[0.5549, -0.0, -0.0], [-0.0, -0.5704, 0.1923], [-0.0, 0.1923, -1.2336]], "total_site_moment_bohr_magnetons": 0.0, "start_made_by": "relaxation in the learned potential PET-OMat", "start_angstrom": {"symbols": ["Au", "Au", "Au", "Au", "Au", "Au", "Au", "Au", "Au", "Au", "Au", "Au", "Au", "Au", "Au", "Au", "Au", "Au", "Au", "Au", "Au", "Au", "Au", "Au", "Au", "Au", "Au", "Au", "Au", "Au", "Au", "Au", "Au", "Au", "Au", "Au", "Au", "Au", "Au", "Au", "Au", "Au", "Au", "Au", "Au", "Au", "Au", "Au", "Au", "Au", "Au", "Au", "Au", "Au", "Au", "Au", "Au", "Au", "Au", "Au", "Au", "Au", "Au", "Au", "Au", "Au", "Au", "Au", "Au", "Au", "Au", "Au", "Au", "Au", "Au", "Au", "Au", "Au", "Au", "Au", "Au", "Au", "Au", "Au", "Au", "Au", "K", "Au", "Au", "Au", "Au", "Au", "Au", "Au", "Au", "Au"], "cell": [[8.748961, 0.0, 0.0], [0.0, 8.748961, 0.0], [0.0, 0.874896, 22.723757]], "positions": [[0.765831, 8.920132, 17.753267], [2.203233, 2.612812, 18.111561], [0.717883, 4.926659, 18.919411], [2.20745, 7.398039, 19.717282], [0.7392, 1.130718, 20.389796], [2.186674, 3.521979, 20.975078], [0.744915, 5.957638, 21.737455], [2.197068, 8.404109, 22.413], [0.734992, 1.235968, 0.356334], [2.194274, 3.663122, 1.031369], [0.73944, 6.089937, 1.773436], [2.194833, 8.519356, 2.400471], [0.735149, 2.236399, 3.053475], [2.19308, 4.699532, 3.84168], [0.735603, 7.055279, 4.533949], [2.19072, 0.758074, 5.113799], [2.250755, 6.369786, 17.072207], [0.818934, 1.971227, 15.63291], [1.960357, 4.608475, 15.00611], [0.917006, 7.78487, 15.184234], [2.278525, 0.724724, 13.573779], [0.733915, 3.086359, 12.985946], [2.217293, 5.669696, 12.371031], [0.762783, 8.097145, 11.601694], [2.217568, 1.774477, 10.831316], [0.702126, 4.228479, 10.421259], [2.178456, 6.606678, 9.650836], [0.723927, 9.065941, 8.790484], [2.192654, 2.64036, 8.102195], [0.726847, 5.096044, 7.672682], [2.182292, 7.45362, 6.949163], [0.727166, 3.158433, 5.728355], [3.650677, 8.893696, 17.583195], [5.098121, 2.612812, 18.111561], [3.650677, 4.897384, 18.969302], [5.093903, 7.398039, 19.717282], [3.650677, 1.11945, 20.312393], [5.11468, 3.521979, 20.975078], [3.650677, 5.952993, 21.737307], [5.104285, 8.404109, 22.413], [3.650677, 1.222718, 0.324918], [5.107079, 3.663122, 1.031369], [3.650677, 6.091362, 1.763223], [5.106521, 8.519356, 2.400471], [3.650677, 2.226935, 3.034194], [5.108274, 4.699532, 3.84168], [3.650677, 7.052933, 4.536536], [5.110633, 0.758074, 5.113799], [5.050598, 6.369786, 17.072207], [3.650677, 2.225399, 15.673443], [5.340997, 4.608475, 15.00611], [3.650677, 6.926236, 14.553702], [5.022829, 0.724724, 13.573779], [3.650677, 3.242036, 13.006917], [5.084061, 5.669696, 12.371031], [3.650677, 8.048742, 11.604923], [5.083785, 1.774477, 10.831316], [3.650677, 4.16635, 10.270026], [5.122898, 6.606678, 9.650836], [3.650677, 9.039825, 8.782563], [5.1087, 2.64036, 8.102195], [3.650677, 5.106475, 7.602333], [5.119062, 7.45362, 6.949163], [3.650677, 3.143677, 5.701576], [6.535523, 8.920132, 17.753267], [8.025157, 2.540711, 18.238723], [6.583471, 4.926659, 18.919411], [8.025157, 7.415159, 19.786024], [6.562154, 1.130718, 20.389796], [8.025157, 3.555504, 21.009206], [6.556438, 5.957638, 21.737455], [8.025157, 8.403572, 22.45679], [6.566361, 1.235968, 0.356334], [8.025157, 3.676686, 1.043173], [6.561913, 6.089937, 1.773436], [8.025157, 8.524427, 2.418135], [6.566205, 2.236399, 3.053475], [8.025157, 4.702182, 3.847942], [6.565751, 7.055279, 4.533949], [8.025157, 0.7607, 5.121744], [8.025157, 6.597217, 17.087128], [6.48242, 1.971227, 15.63291], [8.025157, 4.20119, 15.986666], [6.384348, 7.78487, 15.184234], [8.025157, 0.650976, 13.616321], [6.567439, 3.086359, 12.985946], [8.025157, 5.865642, 13.299961], [6.53857, 8.097145, 11.601694], [8.025157, 1.754753, 10.888996], [6.599228, 4.228479, 10.421259], [8.025157, 6.623022, 9.721136], [6.577427, 9.065941, 8.790484], [8.025157, 2.674687, 8.167771], [6.574506, 5.096044, 7.672682], [8.025157, 7.446947, 6.950252], [6.574187, 3.158433, 5.728355]]}, "relaxed_by_dft_angstrom": {"symbols": ["Au", "Au", "Au", "Au", "Au", "Au", "Au", "Au", "Au", "Au", "Au", "Au", "Au", "Au", "Au", "Au", "Au", "Au", "Au", "Au", "Au", "Au", "Au", "Au", "Au", "Au", "Au", "Au", "Au", "Au", "Au", "Au", "Au", "Au", "Au", "Au", "Au", "Au", "Au", "Au", "Au", "Au", "Au", "Au", "Au", "Au", "Au", "Au", "Au", "Au", "Au", "Au", "Au", "Au", "Au", "Au", "Au", "Au", "Au", "Au", "Au", "Au", "Au", "Au", "Au", "Au", "Au", "Au", "Au", "Au", "Au", "Au", "Au", "Au", "Au", "Au", "Au", "Au", "Au", "Au", "Au", "Au", "Au", "Au", "Au", "Au", "K", "Au", "Au", "Au", "Au", "Au", "Au", "Au", "Au", "Au"], "cell": [[8.748961, 0.0, 0.0], [0.0, 8.748961, 0.0], [0.0, 0.874896, 22.723757]], "positions": [[0.773585, 8.925804, 17.745687], [2.203245, 2.618011, 18.125403], [0.717124, 4.939821, 18.918723], [2.207773, 7.39906, 19.710481], [0.741618, 1.129507, 20.391551], [2.185026, 3.530139, 20.984541], [0.742137, 5.962405, 21.736249], [2.196076, 8.398787, 22.412724], [0.73399, 1.235034, 0.358339], [2.192753, 3.665939, 1.03188], [0.738347, 6.087303, 1.779336], [2.195628, 8.515162, 2.398064], [0.735402, 2.233166, 3.057319], [2.192502, 4.693439, 3.847999], [0.7349, 7.049028, 4.538967], [2.189318, 0.749192, 5.114052], [2.255424, 6.368812, 17.055687], [0.82284, 1.986832, 15.638346], [1.947516, 4.620335, 14.976479], [0.926012, 7.752723, 15.149436], [2.28213, 0.733572, 13.584948], [0.726559, 3.083072, 12.981355], [2.208985, 5.67442, 12.355937], [0.76081, 8.092399, 11.62745], [2.215995, 1.775124, 10.828335], [0.700944, 4.22419, 10.421912], [2.175377, 6.613402, 9.653121], [0.722103, 9.066063, 8.798223], [2.196318, 2.633922, 8.097819], [0.726147, 5.091019, 7.677626], [2.179438, 7.453449, 6.955398], [0.725041, 3.150923, 5.731184], [3.650677, 8.897935, 17.595864], [5.098108, 2.618011, 18.125403], [3.650677, 4.901245, 18.97052], [5.09358, 7.39906, 19.710481], [3.650677, 1.125012, 20.329629], [5.116328, 3.530139, 20.984541], [3.650677, 5.958286, 21.740512], [5.105278, 8.398787, 22.412724], [3.650677, 1.227826, 0.332262], [5.108601, 3.665939, 1.03188], [3.650677, 6.088555, 1.774606], [5.105726, 8.515162, 2.398064], [3.650677, 2.223875, 3.039617], [5.108851, 4.693439, 3.847999], [3.650677, 7.044343, 4.54708], [5.112035, 0.749192, 5.114052], [5.04593, 6.368812, 17.055687], [3.650677, 2.248543, 15.686893], [5.353837, 4.620335, 14.976479], [3.650677, 6.929371, 14.534521], [5.019223, 0.733572, 13.584948], [3.650677, 3.238846, 13.002975], [5.092369, 5.67442, 12.355937], [3.650677, 8.050948, 11.614372], [5.085359, 1.775124, 10.828335], [3.650677, 4.168994, 10.272232], [5.125977, 6.613402, 9.653121], [3.650677, 9.035651, 8.793938], [5.105035, 2.633922, 8.097819], [3.650677, 5.104635, 7.607757], [5.121916, 7.453449, 6.955398], [3.650677, 3.134598, 5.705222], [6.527768, 8.925804, 17.745687], [8.025157, 2.544188, 18.242318], [6.584229, 4.939821, 18.918723], [8.025157, 7.419061, 19.769224], [6.559735, 1.129507, 20.391551], [8.025157, 3.555593, 21.003853], [6.559217, 5.962405, 21.736249], [8.025157, 8.399423, 22.451693], [6.567364, 1.235034, 0.358339], [8.025157, 3.672949, 1.040416], [6.563007, 6.087303, 1.779336], [8.025157, 8.522357, 2.415807], [6.565951, 2.233166, 3.057319], [8.025157, 4.697386, 3.848433], [6.566453, 7.049028, 4.538967], [8.025157, 0.753005, 5.123363], [8.025157, 6.614911, 17.066209], [6.478514, 1.986832, 15.638346], [8.025157, 4.21227, 15.965609], [6.375342, 7.752723, 15.149436], [8.025157, 0.657539, 13.635948], [6.574795, 3.083072, 12.981355], [8.025157, 5.86007, 13.27397], [6.540543, 8.092399, 11.62745], [8.025157, 1.747296, 10.881493], [6.600409, 4.22419, 10.421912], [8.025157, 6.625718, 9.733051], [6.579251, 9.066063, 8.798223], [8.025157, 2.672214, 8.163479], [6.575206, 5.091019, 7.677626], [8.025157, 7.444966, 6.955645], [6.576312, 3.150923, 5.731184]]}}, {"cell": "Σ9(221) tilt boundary with one K", "site": "in place of one Au, 0.6 Å from site 6, with like sites only 2.92 Å apart, 14 neighbours at 2.92–3.60 Å and the next at 4.06", "energy_from_the_grain_eV": -0.491, "k_mesh": [4, 4, 2], "energy_eV": -1252072.5063176136, "stress_GPa": [[0.5489, -0.0, -0.0], [-0.0, -0.3597, -0.0133], [-0.0, -0.0133, -0.5733]], "total_site_moment_bohr_magnetons": 0.0, "start_made_by": "relaxation in the learned potential PET-OMat", "start_angstrom": {"symbols": ["Au", "Au", "Au", "Au", "Au", "Au", "Au", "Au", "Au", "Au", "Au", "Au", "Au", "Au", "Au", "Au", "Au", "Au", "Au", "Au", "Au", "Au", "Au", "Au", "Au", "Au", "Au", "Au", "Au", "Au", "Au", "Au", "Au", "Au", "Au", "Au", "Au", "Au", "Au", "Au", "Au", "Au", "Au", "Au", "Au", "Au", "Au", "Au", "Au", "Au", "Au", "Au", "Au", "Au", "Au", "Au", "Au", "Au", "Au", "Au", "Au", "Au", "Au", "Au", "Au", "Au", "K", "Au", "Au", "Au", "Au", "Au", "Au", "Au", "Au", "Au", "Au", "Au", "Au", "Au", "Au", "Au", "Au", "Au", "Au", "Au", "Au", "Au", "Au", "Au", "Au", "Au", "Au", "Au", "Au", "Au"], "cell": [[8.748961, 0.0, 0.0], [0.0, 8.748961, 0.0], [0.0, 0.874896, 22.723757]], "positions": [[0.837102, 8.94846, 17.682825], [2.192516, 2.724028, 18.199894], [0.761138, 5.023137, 18.948955], [2.192516, 7.448662, 19.737446], [0.765402, 1.149241, 20.478337], [2.192516, 3.576364, 21.050456], [0.713824, 5.996087, 21.731078], [2.192516, 8.397586, 22.488123], [0.737757, 1.248257, 0.430363], [2.192516, 3.70461, 1.051093], [0.725349, 6.093834, 1.805632], [2.192516, 8.508514, 2.474069], [0.731391, 2.260273, 3.084033], [2.192516, 4.706724, 3.886535], [0.731828, 7.049401, 4.599282], [2.192516, 0.767441, 5.151317], [2.192516, 6.473262, 16.970558], [0.707912, 2.237739, 15.79406], [2.192516, 4.55279, 15.033972], [0.78437, 7.028068, 14.396267], [2.192516, 0.697102, 13.871938], [0.722296, 3.071125, 13.038814], [2.192516, 5.554439, 12.322848], [0.733112, 8.064756, 11.740328], [2.192516, 1.684078, 10.962952], [0.728893, 4.091341, 10.332256], [2.192516, 6.614267, 9.702875], [0.730077, 9.049724, 8.900453], [2.192516, 2.638411, 8.16446], [0.733555, 5.119595, 7.66882], [2.192516, 7.495644, 7.012986], [0.730419, 3.15066, 5.765544], [3.547931, 8.94846, 17.682825], [5.00451, 2.444091, 18.346328], [3.623895, 5.023137, 18.948955], [5.087102, 7.44257, 19.660934], [3.619631, 1.149241, 20.478337], [5.110947, 3.595188, 20.983579], [3.671208, 5.996087, 21.731078], [5.124979, 8.400459, 22.444397], [3.647276, 1.248257, 0.430363], [5.12187, 3.695822, 1.027765], [3.659684, 6.093834, 1.805632], [5.112272, 8.525113, 2.437526], [3.653642, 2.260273, 3.084033], [5.11196, 4.706207, 3.879346], [3.653204, 7.049401, 4.599282], [5.109121, 0.763049, 5.14118], [4.978012, 6.855116, 16.767495], [3.67712, 2.237739, 15.79406], [5.103001, 4.628715, 15.092703], [3.600662, 7.028068, 14.396267], [5.118703, 0.676418, 13.898725], [3.662736, 3.071125, 13.038814], [5.112709, 5.563895, 12.35669], [3.65192, 8.064756, 11.740328], [5.117177, 1.68124, 10.984803], [3.65614, 4.091341, 10.332256], [5.111709, 6.613143, 9.714857], [3.654955, 9.049724, 8.900453], [5.11094, 2.641995, 8.17359], [3.651478, 5.119595, 7.66882], [5.112588, 7.493345, 7.013125], [3.654614, 3.15066, 5.765544], [6.566997, 8.928965, 17.684818], [8.129484, 2.444091, 18.346328], [6.566997, 4.92514, 18.29401], [8.046892, 7.44257, 19.660934], [6.566997, 1.14505, 20.421198], [8.023047, 3.595188, 20.983579], [6.566997, 5.98447, 21.635737], [8.009015, 8.400459, 22.444397], [6.566997, 1.259976, 0.372503], [8.012123, 3.695822, 1.027765], [6.566997, 6.096436, 1.799277], [8.021722, 8.525113, 2.437526], [6.566997, 2.251996, 3.069028], [8.022033, 4.706207, 3.879346], [6.566997, 7.060104, 4.587451], [8.024872, 0.763049, 5.14118], [8.155982, 6.855116, 16.767495], [6.566997, 2.294682, 15.886458], [8.030993, 4.628715, 15.092703], [6.566997, 7.037492, 14.458714], [8.015291, 0.676418, 13.898725], [6.566997, 3.080519, 13.090865], [8.021285, 5.563895, 12.35669], [6.566997, 8.051166, 11.769859], [8.016817, 1.68124, 10.984803], [6.566997, 4.090837, 10.350014], [8.022284, 6.613143, 9.714857], [6.566997, 9.048533, 8.908585], [8.023053, 2.641995, 8.17359], [6.566997, 5.115933, 7.675855], [8.021406, 7.493345, 7.013125], [6.566997, 3.150329, 5.761548]]}, "relaxed_by_dft_angstrom": {"symbols": ["Au", "Au", "Au", "Au", "Au", "Au", "Au", "Au", "Au", "Au", "Au", "Au", "Au", "Au", "Au", "Au", "Au", "Au", "Au", "Au", "Au", "Au", "Au", "Au", "Au", "Au", "Au", "Au", "Au", "Au", "Au", "Au", "Au", "Au", "Au", "Au", "Au", "Au", "Au", "Au", "Au", "Au", "Au", "Au", "Au", "Au", "Au", "Au", "Au", "Au", "Au", "Au", "Au", "Au", "Au", "Au", "Au", "Au", "Au", "Au", "Au", "Au", "Au", "Au", "Au", "Au", "K", "Au", "Au", "Au", "Au", "Au", "Au", "Au", "Au", "Au", "Au", "Au", "Au", "Au", "Au", "Au", "Au", "Au", "Au", "Au", "Au", "Au", "Au", "Au", "Au", "Au", "Au", "Au", "Au", "Au"], "cell": [[8.748961, 0.0, 0.0], [0.0, 8.748961, 0.0], [0.0, 0.874896, 22.723757]], "positions": [[0.836239, 8.964499, 17.685798], [2.192516, 2.739814, 18.187108], [0.752631, 5.029746, 18.944591], [2.192516, 7.451658, 19.734289], [0.764797, 1.151189, 20.473125], [2.192516, 3.583092, 21.036002], [0.714279, 5.99541, 21.734628], [2.192516, 8.391948, 22.479748], [0.738805, 1.247544, 0.418725], [2.192516, 3.700122, 1.04577], [0.727022, 6.092303, 1.808167], [2.192516, 8.510704, 2.459991], [0.731347, 2.259218, 3.078428], [2.192516, 4.700436, 3.885907], [0.73192, 7.04553, 4.593986], [2.192516, 0.762287, 5.14041], [2.192516, 6.484721, 16.979901], [0.708821, 2.237929, 15.783691], [2.192516, 4.563143, 15.043115], [0.779929, 7.031008, 14.407475], [2.192516, 0.698602, 13.875832], [0.723578, 3.077433, 13.036505], [2.192516, 5.552284, 12.327062], [0.733972, 8.060567, 11.750076], [2.192516, 1.679962, 10.964037], [0.728607, 4.093228, 10.331164], [2.192516, 6.616825, 9.703436], [0.731141, 9.045302, 8.897637], [2.192516, 2.638949, 8.169077], [0.732379, 5.117459, 7.668756], [2.192516, 7.491013, 7.005986], [0.730801, 3.142729, 5.765326], [3.548794, 8.964499, 17.685798], [5.004629, 2.459494, 18.332132], [3.632402, 5.029746, 18.944591], [5.092088, 7.439864, 19.669307], [3.620235, 1.151189, 20.473125], [5.110091, 3.593302, 20.975088], [3.670754, 5.99541, 21.734628], [5.127616, 8.401681, 22.441389], [3.646227, 1.247544, 0.418725], [5.121005, 3.695561, 1.028115], [3.658011, 6.092303, 1.808167], [5.1111, 8.523011, 2.427986], [3.653685, 2.259218, 3.078428], [5.110468, 4.701973, 3.88314], [3.653113, 7.04553, 4.593986], [5.109392, 0.758565, 5.132461], [4.970019, 6.84403, 16.796789], [3.676212, 2.237929, 15.783691], [5.106326, 4.629934, 15.101722], [3.605103, 7.031008, 14.407475], [5.119435, 0.677319, 13.894844], [3.661455, 3.077433, 13.036505], [5.113648, 5.564819, 12.361741], [3.65106, 8.060567, 11.750076], [5.115127, 1.676509, 10.981907], [3.656426, 4.093228, 10.331164], [5.110552, 6.615485, 9.71715], [3.653891, 9.045302, 8.897637], [5.111262, 2.638098, 8.174774], [3.652653, 5.117459, 7.668756], [5.112993, 7.490313, 7.009811], [3.654232, 3.142729, 5.765326], [6.566997, 8.935252, 17.685854], [8.129365, 2.459494, 18.332132], [6.566997, 4.930372, 18.327827], [8.041906, 7.439864, 19.669307], [6.566997, 1.152301, 20.416292], [8.023902, 3.593302, 20.975088], [6.566997, 5.978011, 21.643499], [8.006378, 8.401681, 22.441389], [6.566997, 1.264721, 0.369022], [8.012989, 3.695561, 1.028115], [6.566997, 6.09462, 1.806802], [8.022894, 8.523011, 2.427986], [6.566997, 2.251129, 3.065722], [8.023525, 4.701973, 3.88314], [6.566997, 7.056131, 4.587356], [8.024602, 0.758565, 5.132461], [8.163975, 6.84403, 16.796789], [6.566997, 2.294662, 15.880416], [8.027668, 4.629934, 15.101722], [6.566997, 7.041949, 14.486058], [8.014559, 0.677319, 13.894844], [6.566997, 3.078509, 13.08422], [8.020346, 5.564819, 12.361741], [6.566997, 8.043245, 11.781549], [8.018867, 1.676509, 10.981907], [6.566997, 4.093506, 10.35231], [8.023441, 6.615485, 9.71715], [6.566997, 9.043585, 8.909064], [8.022731, 2.638098, 8.174774], [6.566997, 5.113051, 7.678158], [8.021001, 7.490313, 7.009811], [6.566997, 3.142966, 5.762938]]}}, {"cell": "clean Σ11(113) tilt boundary", "k_mesh": [4, 4, 2], "energy_eV": -1263695.1050534805, "stress_GPa": [[1.6013, 0.0228, -0.0602], [0.0228, 1.009, -0.0839], [-0.0602, -0.0839, 0.1366]], "total_site_moment_bohr_magnetons": 0.0, "start_made_by": "relaxation in the learned potential PET-OMat", "start_angstrom": {"symbols": ["Au", "Au", "Au", "Au", "Au", "Au", "Au", "Au", "Au", "Au", "Au", "Au", "Au", "Au", "Au", "Au", "Au", "Au", "Au", "Au", "Au", "Au", "Au", "Au", "Au", "Au", "Au", "Au", "Au", "Au", "Au", "Au", "Au", "Au", "Au", "Au", "Au", "Au", "Au", "Au", "Au", "Au", "Au", "Au", "Au", "Au", "Au", "Au", "Au", "Au", "Au", "Au", "Au", "Au", "Au", "Au", "Au", "Au", "Au", "Au", "Au", "Au", "Au", "Au", "Au", "Au", "Au", "Au", "Au", "Au", "Au", "Au", "Au", "Au", "Au", "Au", "Au", "Au", "Au", "Au", "Au", "Au", "Au", "Au", "Au", "Au", "Au", "Au", "Au", "Au", "Au", "Au", "Au", "Au", "Au", "Au"], "cell": [[8.748961, 0.0, -0.0], [0.0, 9.672341, 0.0], [-1.45816, 0.322411, 20.203903]], "positions": [[1.474496, 0.889188, 15.903014], [1.472455, 3.501271, 17.052538], [0.012107, 1.27836, 18.371809], [0.009896, 3.880504, 19.562474], [2.925532, 1.340649, 0.649553], [2.923322, 3.942793, 1.840217], [1.462973, 1.719882, 3.159488], [1.460933, 4.331966, 4.309012], [0.013176, 3.117841, 14.535569], [1.46879, 0.89803, 13.159774], [1.469209, 3.515287, 12.022887], [0.009664, 1.307419, 10.686783], [2.925765, 3.913735, 9.525243], [1.46622, 1.705866, 8.18914], [1.466639, 4.323123, 7.052253], [2.922253, 2.103312, 5.676458], [2.932656, 5.725358, 15.903014], [2.930615, 8.337442, 17.052538], [1.470267, 6.114531, 18.371809], [1.468057, 8.716675, 19.562474], [4.383692, 6.17682, 0.649553], [4.381482, 8.778964, 1.840217], [2.921134, 6.556053, 3.159488], [2.919093, 9.168136, 4.309012], [1.471336, 7.954012, 14.535569], [2.92695, 5.734201, 13.159774], [2.927369, 8.351458, 12.022887], [1.467824, 6.143589, 10.686783], [4.383925, 8.749905, 9.525243], [2.92438, 6.542037, 8.18914], [2.924799, 9.159294, 7.052253], [4.380413, 6.939483, 5.676458], [4.390816, 0.889188, 15.903014], [4.388776, 3.501271, 17.052538], [2.928428, 1.27836, 18.371809], [2.926217, 3.880504, 19.562474], [5.841853, 1.340649, 0.649553], [5.839642, 3.942793, 1.840217], [4.379294, 1.719882, 3.159488], [4.377253, 4.331966, 4.309012], [2.929496, 3.117841, 14.535569], [4.38511, 0.89803, 13.159774], [4.385529, 3.515287, 12.022887], [2.925984, 1.307419, 10.686783], [5.842086, 3.913735, 9.525243], [4.382541, 1.705866, 8.18914], [4.382959, 4.323123, 7.052253], [5.838574, 2.103312, 5.676458], [5.848977, 5.725358, 15.903014], [5.846936, 8.337442, 17.052538], [4.386588, 6.114531, 18.371809], [4.384377, 8.716675, 19.562474], [7.300013, 6.17682, 0.649553], [7.297802, 8.778964, 1.840217], [5.837454, 6.556053, 3.159488], [5.835413, 9.168136, 4.309012], [4.387656, 7.954012, 14.535569], [5.84327, 5.734201, 13.159774], [5.843689, 8.351458, 12.022887], [4.384144, 6.143589, 10.686783], [7.300246, 8.749905, 9.525243], [5.840701, 6.542037, 8.18914], [5.84112, 9.159294, 7.052253], [7.296734, 6.939483, 5.676458], [7.307137, 0.889188, 15.903014], [7.305096, 3.501271, 17.052538], [5.844748, 1.27836, 18.371809], [5.842537, 3.880504, 19.562474], [0.009212, 1.340649, 0.649553], [0.007001, 3.942793, 1.840217], [7.295614, 1.719882, 3.159488], [7.293574, 4.331966, 4.309012], [5.845817, 3.117841, 14.535569], [7.301431, 0.89803, 13.159774], [7.30185, 3.515287, 12.022887], [5.842305, 1.307419, 10.686783], [0.009445, 3.913735, 9.525243], [7.298861, 1.705866, 8.18914], [7.29928, 4.323123, 7.052253], [0.005933, 2.103312, 5.676458], [0.016336, 5.725358, 15.903014], [0.014295, 8.337442, 17.052538], [7.302908, 6.114531, 18.371809], [7.300698, 8.716675, 19.562474], [1.467372, 6.17682, 0.649553], [1.465161, 8.778964, 1.840217], [0.004813, 6.556053, 3.159488], [0.002772, 9.168136, 4.309012], [7.303977, 7.954012, 14.535569], [0.010629, 5.734201, 13.159774], [0.011048, 8.351458, 12.022887], [7.300465, 6.143589, 10.686783], [1.467605, 8.749905, 9.525243], [0.00806, 6.542037, 8.18914], [0.008479, 9.159294, 7.052253], [1.464093, 6.939483, 5.676458]]}, "relaxed_by_dft_angstrom": {"symbols": ["Au", "Au", "Au", "Au", "Au", "Au", "Au", "Au", "Au", "Au", "Au", "Au", "Au", "Au", "Au", "Au", "Au", "Au", "Au", "Au", "Au", "Au", "Au", "Au", "Au", "Au", "Au", "Au", "Au", "Au", "Au", "Au", "Au", "Au", "Au", "Au", "Au", "Au", "Au", "Au", "Au", "Au", "Au", "Au", "Au", "Au", "Au", "Au", "Au", "Au", "Au", "Au", "Au", "Au", "Au", "Au", "Au", "Au", "Au", "Au", "Au", "Au", "Au", "Au", "Au", "Au", "Au", "Au", "Au", "Au", "Au", "Au", "Au", "Au", "Au", "Au", "Au", "Au", "Au", "Au", "Au", "Au", "Au", "Au", "Au", "Au", "Au", "Au", "Au", "Au", "Au", "Au", "Au", "Au", "Au", "Au"], "cell": [[8.748961, 0.0, 0.0], [0.0, 9.672341, 0.0], [-1.45816, 0.322411, 20.203903]], "positions": [[1.462733, 0.82337, 15.901835], [1.465332, 3.448402, 17.048125], [0.008065, 1.247848, 18.374719], [0.009498, 3.867455, 19.557189], [2.92593, 1.353698, 0.654838], [2.927363, 3.973306, 1.837307], [1.470097, 1.772751, 3.163901], [1.472696, 4.397784, 4.310191], [0.010022, 3.039723, 14.536268], [1.473554, 0.843399, 13.15572], [1.470501, 3.47619, 12.028495], [0.010741, 1.298794, 10.679949], [2.924688, 3.92236, 9.532078], [1.464928, 1.744964, 8.183531], [1.461875, 4.377754, 7.056307], [2.925407, 2.181431, 5.675758], [2.920893, 5.65954, 15.901835], [2.923492, 8.284573, 17.048125], [1.466226, 6.084018, 18.374719], [1.467659, 8.703626, 19.557189], [4.384091, 6.189869, 0.654838], [4.385524, 8.809476, 1.837307], [2.928257, 6.608922, 3.163901], [2.930856, 9.233954, 4.310191], [1.468182, 7.875893, 14.536268], [2.931714, 5.67957, 13.15572], [2.928662, 8.31236, 12.028495], [1.468901, 6.134964, 10.679949], [4.382848, 8.75853, 9.532078], [2.923088, 6.581134, 8.183531], [2.920035, 9.213925, 7.056307], [4.383567, 7.017601, 5.675758], [4.379053, 0.82337, 15.901835], [4.381652, 3.448402, 17.048125], [2.924386, 1.247848, 18.374719], [2.925819, 3.867455, 19.557189], [5.842251, 1.353698, 0.654838], [5.843684, 3.973306, 1.837307], [4.386417, 1.772751, 3.163901], [4.389017, 4.397784, 4.310191], [2.926343, 3.039723, 14.536268], [4.389874, 0.843399, 13.15572], [4.386822, 3.47619, 12.028495], [2.927061, 1.298794, 10.679949], [5.841008, 3.92236, 9.532078], [4.381248, 1.744964, 8.183531], [4.378195, 4.377754, 7.056307], [5.841727, 2.181431, 5.675758], [5.837213, 5.65954, 15.901835], [5.839812, 8.284573, 17.048125], [4.382546, 6.084018, 18.374719], [4.383979, 8.703626, 19.557189], [7.300411, 6.189869, 0.654838], [7.301844, 8.809476, 1.837307], [5.844578, 6.608922, 3.163901], [5.847177, 9.233954, 4.310191], [4.384503, 7.875893, 14.536268], [5.848035, 5.67957, 13.15572], [5.844982, 8.31236, 12.028495], [4.385221, 6.134964, 10.679949], [7.299168, 8.75853, 9.532078], [5.839408, 6.581134, 8.183531], [5.836355, 9.213925, 7.056307], [7.299887, 7.017601, 5.675758], [7.295373, 0.82337, 15.901835], [7.297973, 3.448402, 17.048125], [5.840706, 1.247848, 18.374719], [5.842139, 3.867455, 19.557189], [0.00961, 1.353698, 0.654838], [0.011043, 3.973306, 1.837307], [7.302738, 1.772751, 3.163901], [7.305337, 4.397784, 4.310191], [5.842663, 3.039723, 14.536268], [7.306195, 0.843399, 13.15572], [7.303142, 3.47619, 12.028495], [5.843382, 1.298794, 10.679949], [0.008368, 3.92236, 9.532078], [7.297568, 1.744964, 8.183531], [7.294516, 4.377754, 7.056307], [0.009086, 2.181431, 5.675758], [0.004572, 5.65954, 15.901835], [0.007172, 8.284573, 17.048125], [7.298866, 6.084018, 18.374719], [7.300299, 8.703626, 19.557189], [1.46777, 6.189869, 0.654838], [1.469203, 8.809476, 1.837307], [0.011937, 6.608922, 3.163901], [0.014536, 9.233954, 4.310191], [7.300823, 7.875893, 14.536268], [0.015394, 5.67957, 13.15572], [0.012341, 8.31236, 12.028495], [7.301542, 6.134964, 10.679949], [1.466528, 8.75853, 9.532078], [0.006767, 6.581134, 8.183531], [0.003715, 9.213925, 7.056307], [1.467247, 7.017601, 5.675758]]}}, {"cell": "Σ11(113) tilt boundary with one K", "site": "in place of one Au, 0.2 Å from site 3, with like sites only 2.92 Å apart, 12 neighbours at 2.98–3.15 Å and the next at 3.96", "energy_from_the_grain_eV": -0.379, "k_mesh": [4, 4, 2], "energy_eV": -1252073.831978773, "stress_GPa": [[0.5871, 0.0112, -0.0643], [0.0112, 0.1372, -0.0863], [-0.0643, -0.0863, -0.9239]], "total_site_moment_bohr_magnetons": 0.0, "start_made_by": "relaxation in the learned potential PET-OMat", "start_angstrom": {"symbols": ["Au", "Au", "Au", "Au", "Au", "Au", "Au", "Au", "Au", "Au", "Au", "Au", "Au", "Au", "Au", "Au", "Au", "Au", "Au", "Au", "Au", "Au", "Au", "Au", "Au", "Au", "Au", "Au", "Au", "Au", "Au", "K", "Au", "Au", "Au", "Au", "Au", "Au", "Au", "Au", "Au", "Au", "Au", "Au", "Au", "Au", "Au", "Au", "Au", "Au", "Au", "Au", "Au", "Au", "Au", "Au", "Au", "Au", "Au", "Au", "Au", "Au", "Au", "Au", "Au", "Au", "Au", "Au", "Au", "Au", "Au", "Au", "Au", "Au", "Au", "Au", "Au", "Au", "Au", "Au", "Au", "Au", "Au", "Au", "Au", "Au", "Au", "Au", "Au", "Au", "Au", "Au", "Au", "Au", "Au", "Au"], "cell": [[8.748961, 0.0, 0.0], [0.0, 9.672341, 0.0], [-1.45816, 0.322411, 20.203903]], "positions": [[1.461921, 0.789523, 15.901913], [1.465115, 3.407128, 17.049149], [0.008907, 1.236528, 18.373509], [0.007058, 3.854852, 19.548696], [2.919941, 1.336798, 0.646942], [2.919915, 3.967986, 1.80874], [1.46093, 1.888756, 3.164343], [1.51059, 4.539922, 4.318351], [0.007225, 3.007587, 14.547141], [1.472026, 0.823575, 13.160097], [1.470076, 3.456127, 12.047906], [0.012237, 1.328611, 10.681792], [2.920374, 3.910589, 9.569043], [1.454362, 1.853184, 8.197348], [1.505962, 4.509662, 7.053464], [2.909865, 2.167265, 5.685862], [2.915384, 5.621758, 15.912975], [2.922642, 8.254533, 17.050082], [1.469073, 6.057845, 18.36237], [1.469926, 8.695522, 19.550049], [4.384781, 6.152874, 0.593261], [4.387133, 8.755014, 1.840705], [2.896959, 6.623125, 3.025529], [2.878921, 9.271448, 4.298677], [1.467602, 7.853197, 14.552937], [2.936882, 5.647084, 13.185514], [2.930553, 8.288613, 12.047864], [1.448183, 6.132134, 10.765941], [4.385016, 8.70519, 9.537169], [2.899042, 6.590001, 8.321998], [2.86434, 9.246827, 7.08103], [4.386987, 6.86418, 5.672191], [4.377395, 0.788298, 15.903884], [4.378153, 3.410955, 17.048283], [2.925165, 1.217187, 18.371452], [2.927074, 3.827848, 19.547749], [5.848855, 1.337398, 0.64703], [5.85223, 3.967703, 1.8116], [4.389021, 1.655651, 3.110297], [4.386759, 4.205279, 4.246145], [2.925609, 3.001142, 14.545327], [4.38892, 0.808464, 13.163285], [4.388445, 3.435414, 12.048615], [2.923042, 1.273827, 10.696884], [5.852587, 3.912113, 9.570658], [4.383153, 1.633742, 8.244061], [4.383522, 4.201189, 7.131422], [5.859152, 2.168136, 5.682868], [5.828424, 5.626819, 15.906012], [5.837909, 8.264889, 17.043759], [4.381547, 6.058219, 18.356204], [4.384744, 8.695184, 19.547908], [7.327035, 6.200281, 0.572133], [7.321544, 8.850789, 1.818152], [5.879774, 6.625655, 3.02266], [5.9082, 9.270448, 4.297952], [4.382381, 7.84469, 14.54696], [5.849012, 5.647132, 13.181141], [5.844477, 8.289376, 12.045379], [4.388798, 6.093335, 10.743784], [7.319223, 8.783129, 9.563806], [5.872038, 6.590536, 8.319889], [5.892145, 9.248458, 7.080187], [7.361571, 7.173901, 5.681674], [7.294907, 0.797279, 15.904545], [7.29449, 3.416613, 17.050688], [5.840741, 1.236161, 18.372338], [5.84504, 3.85467, 19.549429], [0.009567, 1.392078, 0.66377], [0.011662, 4.045549, 1.840777], [7.317771, 1.889126, 3.164517], [7.263428, 4.541183, 4.319434], [5.839485, 3.004355, 14.547011], [7.304208, 0.823208, 13.161826], [7.307698, 3.455649, 12.04803], [5.851098, 1.274764, 10.69614], [0.012193, 3.98276, 9.536353], [7.311237, 1.854446, 8.195636], [7.260958, 4.511169, 7.054651], [0.010366, 2.375941, 5.680911], [0.006924, 5.62816, 15.92674], [0.006319, 8.267685, 17.049494], [7.29535, 6.07042, 18.33367], [7.30147, 8.726207, 19.536859], [1.440519, 6.200609, 0.5738], [1.452422, 8.849767, 1.819088], [0.012819, 6.693721, 3.139575], [0.019243, 9.379319, 4.305005], [7.299024, 7.854396, 14.549045], [0.017761, 5.651698, 13.211776], [0.013325, 8.309741, 12.061377], [7.331877, 6.133134, 10.763528], [1.450363, 8.783138, 9.564878], [0.012392, 6.653165, 8.21571], [0.003836, 9.351067, 7.079267], [1.40995, 7.173791, 5.680425]]}, "relaxed_by_dft_angstrom": {"symbols": ["Au", "Au", "Au", "Au", "Au", "Au", "Au", "Au", "Au", "Au", "Au", "Au", "Au", "Au", "Au", "Au", "Au", "Au", "Au", "Au", "Au", "Au", "Au", "Au", "Au", "Au", "Au", "Au", "Au", "Au", "Au", "K", "Au", "Au", "Au", "Au", "Au", "Au", "Au", "Au", "Au", "Au", "Au", "Au", "Au", "Au", "Au", "Au", "Au", "Au", "Au", "Au", "Au", "Au", "Au", "Au", "Au", "Au", "Au", "Au", "Au", "Au", "Au", "Au", "Au", "Au", "Au", "Au", "Au", "Au", "Au", "Au", "Au", "Au", "Au", "Au", "Au", "Au", "Au", "Au", "Au", "Au", "Au", "Au", "Au", "Au", "Au", "Au", "Au", "Au", "Au", "Au", "Au", "Au", "Au", "Au"], "cell": [[8.748961, 0.0, 0.0], [0.0, 9.672341, 0.0], [-1.45816, 0.322411, 20.203903]], "positions": [[1.464109, 0.79124, 15.906081], [1.466667, 3.413192, 17.051385], [0.007171, 1.234593, 18.375552], [0.006453, 3.862918, 19.548791], [2.924296, 1.354109, 0.648218], [2.923059, 3.983372, 1.809998], [1.459785, 1.873357, 3.157724], [1.509338, 4.509024, 4.316841], [0.010061, 3.007141, 14.546914], [1.472608, 0.826531, 13.161984], [1.469862, 3.462279, 12.045781], [0.012195, 1.32284, 10.6844], [2.921847, 3.923242, 9.567823], [1.455685, 1.836259, 8.196748], [1.501416, 4.477211, 7.052263], [2.916205, 2.164133, 5.684119], [2.919692, 5.624632, 15.91014], [2.922931, 8.258769, 17.052308], [1.468229, 6.069642, 18.361953], [1.47108, 8.70756, 19.559841], [4.384856, 6.176273, 0.602093], [4.385931, 8.781072, 1.855929], [2.902707, 6.62472, 3.045282], [2.880859, 9.26652, 4.303468], [1.470217, 7.855298, 14.546884], [2.93579, 5.659952, 13.179649], [2.933785, 8.305182, 12.036832], [1.449972, 6.134994, 10.757642], [4.385399, 8.731171, 9.52122], [2.903431, 6.584671, 8.307543], [2.874377, 9.242416, 7.076802], [4.38648, 6.864783, 5.676688], [4.379629, 0.789141, 15.907552], [4.379409, 3.413634, 17.050606], [2.92435, 1.228456, 18.372413], [2.925112, 3.850679, 19.545115], [5.845612, 1.351873, 0.646691], [5.848975, 3.981862, 1.809901], [4.387705, 1.68391, 3.117358], [4.388505, 4.23665, 4.253029], [2.928054, 3.009272, 14.543191], [4.388695, 0.820762, 13.166184], [4.388089, 3.452165, 12.048876], [2.924233, 1.289274, 10.697381], [5.848691, 3.923207, 9.568108], [4.383829, 1.661863, 8.238833], [4.38293, 4.235687, 7.122949], [5.85591, 2.163974, 5.6839], [5.829072, 5.622796, 15.904876], [5.838083, 8.259738, 17.048716], [4.380253, 6.068116, 18.358553], [4.379429, 8.70558, 19.558901], [7.321393, 6.20175, 0.585206], [7.317049, 8.850731, 1.824979], [5.870865, 6.624522, 3.045386], [5.895847, 9.265488, 4.304706], [4.384569, 7.853552, 14.544277], [5.848305, 5.658239, 13.178197], [5.841926, 8.305397, 12.037547], [4.386548, 6.115793, 10.741432], [7.316536, 8.782175, 9.558399], [5.86557, 6.58414, 8.308707], [5.891128, 9.243026, 7.078229], [7.357109, 7.129694, 5.680471], [7.296683, 0.789934, 15.906269], [7.296658, 3.414068, 17.049975], [5.840922, 1.23335, 18.374629], [5.842274, 3.861067, 19.548069], [0.009662, 1.390003, 0.657567], [0.011387, 4.038727, 1.839866], [7.314258, 1.872934, 3.160408], [7.267706, 4.509434, 4.316647], [5.842344, 3.007115, 14.545411], [7.306266, 0.825077, 13.162742], [7.30641, 3.460547, 12.044306], [5.847677, 1.289185, 10.695936], [0.011076, 3.976333, 9.534494], [7.313573, 1.837531, 8.198217], [7.263467, 4.477673, 7.051666], [0.012071, 2.316806, 5.676849], [0.010266, 5.625813, 15.922185], [0.00905, 8.263736, 17.051537], [7.295091, 6.06604, 18.336741], [7.299066, 8.715951, 19.546248], [1.445629, 6.202567, 0.585544], [1.455018, 8.850678, 1.823966], [0.011606, 6.671088, 3.138367], [0.01516, 9.342454, 4.305701], [7.300626, 7.851827, 14.547238], [0.015685, 5.649081, 13.204722], [0.013226, 8.308121, 12.053255], [7.32464, 6.135203, 10.756791], [1.454437, 8.782224, 9.557412], [0.010726, 6.628254, 8.216283], [0.007776, 9.311958, 7.076328], [1.41594, 7.128568, 5.681108]]}}, {"cell": "Σ11(113) tilt boundary with one K", "site": "in place of one Au, 0.4 Å from site 1, with like sites only 2.75 Å apart, 11 neighbours at 2.85–3.19 Å and the next at 3.72", "energy_from_the_grain_eV": -0.318, "k_mesh": [4, 4, 2], "energy_eV": -1252073.782926732, "stress_GPa": [[0.361, 0.0007, -0.0581], [0.0007, -0.5857, 0.16], [-0.0581, 0.16, -0.7584]], "total_site_moment_bohr_magnetons": 0.0, "start_made_by": "relaxation in the learned potential PET-OMat", "start_angstrom": {"symbols": ["Au", "Au", "Au", "Au", "Au", "Au", "Au", "Au", "Au", "Au", "Au", "Au", "Au", "Au", "Au", "Au", "Au", "Au", "Au", "Au", "Au", "Au", "Au", "Au", "Au", "Au", "Au", "Au", "Au", "Au", "Au", "Au", "Au", "Au", "Au", "Au", "Au", "Au", "Au", "Au", "Au", "Au", "Au", "Au", "Au", "Au", "Au", "Au", "Au", "Au", "Au", "Au", "Au", "Au", "Au", "Au", "Au", "Au", "Au", "Au", "Au", "Au", "Au", "Au", "Au", "Au", "Au", "Au", "Au", "Au", "Au", "K", "Au", "Au", "Au", "Au", "Au", "Au", "Au", "Au", "Au", "Au", "Au", "Au", "Au", "Au", "Au", "Au", "Au", "Au", "Au", "Au", "Au", "Au", "Au", "Au"], "cell": [[8.748961, 0.0, 0.0], [0.0, 9.672341, 0.0], [-1.45816, 0.322411, 20.203903]], "positions": [[1.457051, 0.758466, 15.919849], [1.460147, 3.414014, 17.024081], [0.002729, 1.269673, 18.372423], [0.009908, 3.938358, 19.513547], [2.927206, 1.511968, 0.620855], [2.931067, 4.123523, 1.769297], [1.452911, 1.988614, 3.170255], [1.546757, 4.582113, 4.241459], [-0.002569, 2.943016, 14.563823], [1.473926, 0.715489, 13.183578], [1.501775, 3.362189, 12.119743], [0.017796, 1.123812, 10.736666], [2.926927, 3.872372, 9.506271], [1.493005, 1.708824, 8.247601], [1.403042, 4.334008, 7.005831], [2.929288, 2.283405, 5.681034], [2.915531, 5.606332, 15.89974], [2.923368, 8.249277, 17.037765], [1.463591, 6.106412, 18.347825], [1.46838, 8.772079, 19.520004], [4.379318, 6.306135, 0.61166], [4.365068, 9.019158, 1.772704], [2.932357, 6.843464, 3.098328], [2.937154, 9.422675, 4.291525], [1.464195, 7.787858, 14.533881], [2.934131, 5.60639, 13.156151], [2.928989, 8.211942, 12.018394], [1.480239, 6.055485, 10.656105], [4.362143, 8.650136, 9.531133], [2.925374, 6.496638, 8.111659], [2.920043, 9.193566, 7.035082], [4.408548, 7.058012, 5.624801], [4.375744, 0.765014, 15.922243], [4.383393, 3.422356, 17.057904], [2.926402, 1.271309, 18.371363], [2.927534, 3.939211, 19.512266], [5.84651, 1.488352, 0.643387], [5.855498, 4.129181, 1.843888], [4.413538, 1.9884, 3.168854], [4.328726, 4.581447, 4.241859], [2.930328, 2.957003, 14.571927], [4.391338, 0.714258, 13.184522], [4.362259, 3.361083, 12.12003], [2.928701, 1.222334, 10.722656], [5.742214, 3.772553, 9.720864], [4.356643, 1.708582, 8.24785], [4.440313, 4.333733, 7.006597], [5.835271, 2.137788, 5.780543], [5.829263, 5.600971, 15.891719], [5.836387, 8.24968, 17.040892], [4.389412, 6.11023, 18.362414], [4.386539, 8.765436, 19.536806], [7.301742, 6.280591, 0.650288], [7.304977, 8.949063, 1.785136], [5.813501, 6.843143, 3.081104], [5.799338, 9.440912, 4.254913], [4.382556, 7.787635, 14.536136], [5.851473, 5.571555, 13.143618], [5.84821, 8.17156, 12.022695], [4.379799, 6.054703, 10.656159], [7.300761, 8.565103, 9.517517], [5.872233, 6.487762, 8.07883], [5.723609, 9.194444, 7.093156], [7.301211, 7.509124, 5.584774], [7.287061, 0.762574, 15.926629], [7.290659, 3.425641, 17.06195], [5.839834, 1.272521, 18.385351], [5.841962, 3.936342, 19.563518], [0.008386, 1.488103, 0.644852], [0.00571, 4.128641, 1.843869], [7.307179, 1.929349, 3.157066], [7.312781, 4.670026, 4.67183], [5.846819, 2.947997, 14.575047], [7.306352, 0.698021, 13.192469], [7.302654, 3.328866, 12.095559], [5.839324, 1.122157, 10.735955], [0.111798, 3.77337, 9.72178], [7.300197, 1.498569, 8.305443], [7.297218, 4.109271, 7.498054], [0.021594, 2.137063, 5.78043], [-0.001575, 5.599645, 15.888026], [0.000653, 8.245486, 17.035336], [7.291074, 6.108661, 18.360678], [7.29923, 8.763461, 19.53601], [1.474805, 6.305787, 0.611435], [1.495989, 9.019281, 1.773038], [0.050857, 6.843345, 3.079963], [0.074766, 9.440088, 4.255006], [7.296896, 7.770646, 14.53664], [0.015699, 5.570695, 13.141071], [0.009921, 8.171663, 12.021837], [7.303274, 5.978799, 10.641913], [1.489991, 8.651195, 9.53077], [-0.020165, 6.487615, 8.081177], [0.116832, 9.193374, 7.092808], [1.443702, 7.057447, 5.624556]]}, "relaxed_by_dft_angstrom": {"symbols": ["Au", "Au", "Au", "Au", "Au", "Au", "Au", "Au", "Au", "Au", "Au", "Au", "Au", "Au", "Au", "Au", "Au", "Au", "Au", "Au", "Au", "Au", "Au", "Au", "Au", "Au", "Au", "Au", "Au", "Au", "Au", "Au", "Au", "Au", "Au", "Au", "Au", "Au", "Au", "Au", "Au", "Au", "Au", "Au", "Au", "Au", "Au", "Au", "Au", "Au", "Au", "Au", "Au", "Au", "Au", "Au", "Au", "Au", "Au", "Au", "Au", "Au", "Au", "Au", "Au", "Au", "Au", "Au", "Au", "Au", "Au", "K", "Au", "Au", "Au", "Au", "Au", "Au", "Au", "Au", "Au", "Au", "Au", "Au", "Au", "Au", "Au", "Au", "Au", "Au", "Au", "Au", "Au", "Au", "Au", "Au"], "cell": [[8.748961, 0.0, 0.0], [0.0, 9.672341, 0.0], [-1.45816, 0.322411, 20.203903]], "positions": [[1.462765, 0.782791, 15.933443], [1.462304, 3.437652, 17.028295], [0.006183, 1.287696, 18.38588], [0.009259, 3.943615, 19.520034], [2.92749, 1.507536, 0.639408], [2.93007, 4.106117, 1.788426], [1.453559, 1.958413, 3.174367], [1.535908, 4.546197, 4.263587], [-3.7e-05, 2.959644, 14.558595], [1.473236, 0.718658, 13.194443], [1.491697, 3.356462, 12.099599], [0.018143, 1.147442, 10.738202], [2.927035, 3.876542, 9.523038], [1.493326, 1.711902, 8.242416], [1.407316, 4.327217, 7.016685], [2.927486, 2.239069, 5.689738], [2.92145, 5.621482, 15.89004], [2.92515, 8.265694, 17.036572], [1.465499, 6.11478, 18.346197], [1.466198, 8.765282, 19.521486], [4.382794, 6.289663, 0.614008], [4.365352, 8.989955, 1.770271], [2.930384, 6.796032, 3.101879], [2.932373, 9.37751, 4.2826], [1.468363, 7.795494, 14.53311], [2.930943, 5.598744, 13.145043], [2.929149, 8.216937, 12.018839], [1.474067, 6.068127, 10.656284], [4.369634, 8.664499, 9.524681], [2.925512, 6.500649, 8.12466], [2.923978, 9.187491, 7.033057], [4.405049, 7.033815, 5.634844], [4.378739, 0.790897, 15.936597], [4.384818, 3.446918, 17.05812], [2.923515, 1.288086, 18.385811], [2.92576, 3.942981, 19.520349], [5.848336, 1.481224, 0.64883], [5.853352, 4.107809, 1.855013], [4.406094, 1.957462, 3.171957], [4.333058, 4.543443, 4.265735], [2.928858, 2.961487, 14.568276], [4.389847, 0.718037, 13.194799], [4.364944, 3.357027, 12.098834], [2.928106, 1.211265, 10.721805], [5.758975, 3.788914, 9.690614], [4.358616, 1.712629, 8.24137], [4.44226, 4.330331, 7.0202], [5.831847, 2.119614, 5.757395], [5.8347, 5.619488, 15.884891], [5.839057, 8.270024, 17.036847], [4.389752, 6.120986, 18.357066], [4.385951, 8.763998, 19.533695], [7.300668, 6.265571, 0.651954], [7.303587, 8.925829, 1.782487], [5.810543, 6.809235, 3.084018], [5.791868, 9.397476, 4.25665], [4.384703, 7.797965, 14.533653], [5.850604, 5.576317, 13.13625], [5.849037, 8.19033, 12.020621], [4.382334, 6.067786, 10.656285], [7.301803, 8.61849, 9.521685], [5.869854, 6.513265, 8.100233], [5.740447, 9.198371, 7.085564], [7.30095, 7.454979, 5.594847], [7.294912, 0.790383, 15.937109], [7.292, 3.448179, 17.059331], [5.840951, 1.290394, 18.389555], [5.84168, 3.943299, 19.565308], [0.006996, 1.482563, 0.651046], [0.008079, 4.109701, 1.853259], [7.305082, 1.894755, 3.164105], [7.309093, 4.638226, 4.640555], [5.845389, 2.958563, 14.564702], [7.30409, 0.71412, 13.198059], [7.301938, 3.343009, 12.075329], [5.837579, 1.147252, 10.738257], [0.095181, 3.788842, 9.689007], [7.299821, 1.541602, 8.290839], [7.29852, 4.147153, 7.450681], [0.022697, 2.1149, 5.759084], [0.001272, 5.619551, 15.885755], [0.003888, 8.264013, 17.033861], [7.289104, 6.120978, 18.356357], [7.298214, 8.762758, 19.532999], [1.473089, 6.289362, 0.612536], [1.492226, 8.990991, 1.771305], [0.050185, 6.808253, 3.080985], [0.072272, 9.394108, 4.257711], [7.297653, 7.792819, 14.533514], [0.013166, 5.576141, 13.137969], [0.008906, 8.190601, 12.02425], [7.303868, 6.013049, 10.641902], [1.485187, 8.66455, 9.525724], [-0.01704, 6.511347, 8.099036], [0.10711, 9.196767, 7.089138], [1.448568, 7.036054, 5.634597]]}}, {"cell": "Σ11(113) tilt boundary with one K", "site": "in place of one Au, 0.1 Å from site 2, with like sites only 2.92 Å apart, 12 neighbours at 2.95–3.07 Å and the next at 3.92", "energy_from_the_grain_eV": -0.068, "k_mesh": [4, 4, 2], "energy_eV": -1252073.523638232, "stress_GPa": [[0.612, 0.0102, -0.0622], [0.0102, 0.0558, 0.001], [-0.0622, 0.001, -0.889]], "total_site_moment_bohr_magnetons": 0.0, "start_made_by": "relaxation in the learned potential PET-OMat", "start_angstrom": {"symbols": ["Au", "K", "Au", "Au", "Au", "Au", "Au", "Au", "Au", "Au", "Au", "Au", "Au", "Au", "Au", "Au", "Au", "Au", "Au", "Au", "Au", "Au", "Au", "Au", "Au", "Au", "Au", "Au", "Au", "Au", "Au", "Au", "Au", "Au", "Au", "Au", "Au", "Au", "Au", "Au", "Au", "Au", "Au", "Au", "Au", "Au", "Au", "Au", "Au", "Au", "Au", "Au", "Au", "Au", "Au", "Au", "Au", "Au", "Au", "Au", "Au", "Au", "Au", "Au", "Au", "Au", "Au", "Au", "Au", "Au", "Au", "Au", "Au", "Au", "Au", "Au", "Au", "Au", "Au", "Au", "Au", "Au", "Au", "Au", "Au", "Au", "Au", "Au", "Au", "Au", "Au", "Au", "Au", "Au", "Au", "Au"], "cell": [[8.748961, 0.0, 0.0], [0.0, 9.672341, 0.0], [-1.45816, 0.322411, 20.203903]], "positions": [[1.4884, 0.531975, 15.878973], [1.449414, 3.316075, 17.005083], [-0.032962, 1.109085, 18.452633], [-0.024713, 3.832709, 19.637053], [2.934174, 1.369636, 0.648425], [2.934055, 3.986896, 1.868742], [1.482979, 1.797121, 3.17378], [1.48765, 4.430774, 4.329548], [-0.060086, 3.045713, 14.395326], [1.456259, 0.862865, 13.170228], [1.468718, 3.486698, 11.973023], [0.006281, 1.314909, 10.683284], [2.92193, 3.956073, 9.512498], [1.462065, 1.783147, 8.1859], [1.459433, 4.421888, 7.061026], [2.927148, 2.219101, 5.681572], [2.960195, 5.676535, 15.852135], [2.973958, 8.197783, 17.116557], [1.466885, 6.084591, 18.408208], [1.482373, 8.683414, 19.634105], [4.392969, 6.171865, 0.690321], [4.401123, 8.823016, 1.863993], [2.937243, 6.641151, 3.181781], [2.943396, 9.271983, 4.321614], [1.46164, 7.72318, 14.481771], [2.951466, 5.660569, 13.10963], [2.918541, 8.333569, 12.036629], [1.467982, 6.171315, 10.662272], [4.372897, 8.79674, 9.531537], [2.920473, 6.629513, 8.178671], [2.911602, 9.260508, 7.062033], [4.385354, 7.063001, 5.684237], [4.330665, 0.859491, 15.917452], [4.412924, 3.446828, 17.041793], [2.981847, 1.118575, 18.44298], [2.959952, 3.833603, 19.633877], [5.867625, 1.33255, 0.688388], [5.865506, 3.975841, 1.904734], [4.390828, 1.79741, 3.172161], [4.39429, 4.432025, 4.32519], [2.971031, 3.033436, 14.401427], [4.390062, 0.850492, 13.152453], [4.414369, 3.492229, 11.945181], [2.918249, 1.316118, 10.679467], [5.835369, 3.960912, 9.485233], [4.374826, 1.78373, 8.181628], [4.371113, 4.423938, 7.05365], [5.842176, 2.220989, 5.687908], [5.821515, 5.701084, 15.888579], [5.851339, 8.310709, 17.043538], [4.36715, 6.005747, 18.38134], [4.434453, 8.608231, 19.612488], [7.308431, 6.127083, 0.686176], [7.31299, 8.800649, 1.874423], [5.853505, 6.637886, 3.189502], [5.856814, 9.272037, 4.327392], [4.394353, 7.936664, 14.531344], [5.847878, 5.69916, 13.141431], [5.836368, 8.32349, 12.015467], [4.382857, 6.174864, 10.660216], [7.297857, 8.795684, 9.532865], [5.836092, 6.632401, 8.179196], [5.829195, 9.261494, 7.065496], [7.302742, 7.066615, 5.6885], [7.386265, 0.864683, 15.91871], [7.237724, 3.451384, 17.037944], [5.85178, 1.214873, 18.380328], [5.844652, 3.826925, 19.589796], [-0.001992, 1.332281, 0.691468], [0.003208, 3.976276, 1.908668], [7.311263, 1.795261, 3.197356], [7.313933, 4.439906, 4.356937], [5.83036, 3.04906, 14.514653], [7.272807, 0.855888, 13.156126], [7.264724, 3.493951, 11.939582], [5.835238, 1.310963, 10.669201], [0.01406, 3.954659, 9.518087], [7.296676, 1.780756, 8.189957], [7.299342, 4.421731, 7.075422], [0.012529, 2.218248, 5.689809], [-0.064429, 5.678953, 15.847123], [-0.019706, 8.20249, 17.106903], [7.318491, 6.00772, 18.377348], [7.274356, 8.60215, 19.612409], [1.475874, 6.171005, 0.69021], [1.476506, 8.822803, 1.862481], [0.021713, 6.636826, 3.189684], [0.030205, 9.270675, 4.32663], [7.278691, 7.940425, 14.528526], [-0.005445, 5.663395, 13.104159], [0.004629, 8.335975, 12.037608], [7.298673, 6.175019, 10.657859], [1.461845, 8.794093, 9.538796], [0.008281, 6.631246, 8.179687], [-0.001311, 9.260012, 7.065222], [1.472146, 7.060612, 5.683269]]}, "relaxed_by_dft_angstrom": {"symbols": ["Au", "K", "Au", "Au", "Au", "Au", "Au", "Au", "Au", "Au", "Au", "Au", "Au", "Au", "Au", "Au", "Au", "Au", "Au", "Au", "Au", "Au", "Au", "Au", "Au", "Au", "Au", "Au", "Au", "Au", "Au", "Au", "Au", "Au", "Au", "Au", "Au", "Au", "Au", "Au", "Au", "Au", "Au", "Au", "Au", "Au", "Au", "Au", "Au", "Au", "Au", "Au", "Au", "Au", "Au", "Au", "Au", "Au", "Au", "Au", "Au", "Au", "Au", "Au", "Au", "Au", "Au", "Au", "Au", "Au", "Au", "Au", "Au", "Au", "Au", "Au", "Au", "Au", "Au", "Au", "Au", "Au", "Au", "Au", "Au", "Au", "Au", "Au", "Au", "Au", "Au", "Au", "Au", "Au", "Au", "Au"], "cell": [[8.748961, 0.0, 0.0], [0.0, 9.672341, 0.0], [-1.45816, 0.322411, 20.203903]], "positions": [[1.483539, 0.604929, 15.868089], [1.456898, 3.351239, 17.019496], [-0.032896, 1.133046, 18.440862], [-0.02012, 3.832763, 19.638578], [2.933472, 1.359172, 0.644819], [2.933873, 3.976437, 1.86965], [1.484553, 1.784963, 3.175385], [1.486536, 4.424947, 4.325875], [-0.041429, 3.04994, 14.414106], [1.458272, 0.866574, 13.15575], [1.4667, 3.501324, 11.985307], [0.004517, 1.31765, 10.681626], [2.917812, 3.95427, 9.515255], [1.462369, 1.780636, 8.187327], [1.460944, 4.420491, 7.059395], [2.929052, 2.213534, 5.685295], [2.973985, 5.693996, 15.872279], [2.959783, 8.228494, 17.098189], [1.469155, 6.086749, 18.404752], [1.476262, 8.687214, 19.619629], [4.391427, 6.166837, 0.683952], [4.396235, 8.812443, 1.85557], [2.935439, 6.632643, 3.178126], [2.939062, 9.261572, 4.32033], [1.464192, 7.756967, 14.500235], [2.950195, 5.673002, 13.133134], [2.917831, 8.332792, 12.033045], [1.465284, 6.166985, 10.675104], [4.372655, 8.788476, 9.526643], [2.919182, 6.625191, 8.182007], [2.915429, 9.255719, 7.061082], [4.3876, 7.05633, 5.681533], [4.337778, 0.86408, 15.914467], [4.412873, 3.444985, 17.054465], [2.977638, 1.136843, 18.43484], [2.957719, 3.836214, 19.633778], [5.863295, 1.323924, 0.684688], [5.863818, 3.966452, 1.90322], [4.386502, 1.785594, 3.172759], [4.393498, 4.425655, 4.322966], [2.963462, 3.045962, 14.419381], [4.390428, 0.855943, 13.151527], [4.408055, 3.49766, 11.957681], [2.918543, 1.318854, 10.679293], [5.833599, 3.95859, 9.489875], [4.378074, 1.77988, 8.182354], [4.370304, 4.423059, 7.05329], [5.844714, 2.213457, 5.686973], [5.830021, 5.688479, 15.888183], [5.850241, 8.298968, 17.040721], [4.371524, 6.009646, 18.379067], [4.424355, 8.606743, 19.599743], [7.308182, 6.121392, 0.67574], [7.310835, 8.791425, 1.863306], [5.853297, 6.628881, 3.181092], [5.852869, 9.264792, 4.320819], [4.399575, 7.948252, 14.52573], [5.845295, 5.699747, 13.145573], [5.834737, 8.322998, 12.005822], [4.375813, 6.164974, 10.668697], [7.296589, 8.788053, 9.528663], [5.837661, 6.621472, 8.18567], [5.83459, 9.252159, 7.062052], [7.303059, 7.061192, 5.686248], [7.376344, 0.866315, 15.914311], [7.252792, 3.444609, 17.053207], [5.848479, 1.20144, 18.382048], [5.845133, 3.818891, 19.597286], [0.001466, 1.323532, 0.688814], [0.004128, 3.966364, 1.908265], [7.308941, 1.786302, 3.190049], [7.310764, 4.435933, 4.35355], [5.835329, 3.056672, 14.52285], [7.274443, 0.857278, 13.151132], [7.268055, 3.496825, 11.953314], [5.83423, 1.311586, 10.669935], [0.011826, 3.953195, 9.5191], [7.29576, 1.777376, 8.18851], [7.30159, 4.42011, 7.07342], [0.012375, 2.213939, 5.687985], [-0.062996, 5.695596, 15.866406], [-0.009071, 8.23032, 17.094897], [7.31831, 6.006478, 18.376088], [7.27627, 8.602585, 19.598683], [1.475244, 6.165311, 0.683248], [1.47487, 8.812102, 1.856588], [0.019116, 6.62782, 3.182764], [0.024691, 9.263685, 4.322267], [7.278041, 7.951177, 14.522471], [-0.009509, 5.67234, 13.128682], [0.004664, 8.332797, 12.033256], [7.300563, 6.163966, 10.668287], [1.461991, 8.79021, 9.536809], [0.009447, 6.626332, 8.184739], [0.003757, 9.255505, 7.0646], [1.472508, 7.055368, 5.681358]]}}, {"cell": "clean Σ5(100) twist boundary", "k_mesh": [4, 4, 2], "energy_eV": -1316346.947718376, "stress_GPa": [[1.8846, -0.038, -0.0541], [-0.038, 1.7833, 0.018], [-0.0541, 0.018, 0.1908]], "total_site_moment_bohr_magnetons": 0.0, "start_made_by": "relaxation in the learned potential PET-OMat", "start_angstrom": {"symbols": ["Au", "Au", "Au", "Au", "Au", "Au", "Au", "Au", "Au", "Au", "Au", "Au", "Au", "Au", "Au", "Au", "Au", "Au", "Au", "Au", "Au", "Au", "Au", "Au", "Au", "Au", "Au", "Au", "Au", "Au", "Au", "Au", "Au", "Au", "Au", "Au", "Au", "Au", "Au", "Au", "Au", "Au", "Au", "Au", "Au", "Au", "Au", "Au", "Au", "Au", "Au", "Au", "Au", "Au", "Au", "Au", "Au", "Au", "Au", "Au", "Au", "Au", "Au", "Au", "Au", "Au", "Au", "Au", "Au", "Au", "Au", "Au", "Au", "Au", "Au", "Au", "Au", "Au", "Au", "Au", "Au", "Au", "Au", "Au", "Au", "Au", "Au", "Au", "Au", "Au", "Au", "Au", "Au", "Au", "Au", "Au", "Au", "Au", "Au", "Au"], "cell": [[8.748961, -2.91632, 0.0], [2.91632, 8.748961, 0.0], [1.749792, -0.583264, 21.268301]], "positions": [[10.52832, 2.248546, 17.20622], [4.685574, 2.324675, 16.860195], [4.673985, 5.31329, 17.206249], [7.675675, 2.337467, 17.205697], [10.43812, -0.601266, 17.205359], [11.928068, 3.802462, 19.191777], [6.127068, 3.735578, 19.197805], [9.05504, 0.870618, 19.289798], [3.24663, 0.924336, 19.188972], [3.276237, 3.7679, 19.193999], [0.018773, 0.001207, 0.010574], [10.527249, -0.582976, 21.277035], [10.520151, 2.338549, 21.267928], [2.93247, 2.913242, 0.02152], [2.925372, 5.834768, 0.012413], [1.524553, 1.449329, 2.097671], [10.176384, 1.483891, 2.09545], [10.205991, 4.327455, 2.100476], [4.397581, 4.381173, 1.99965], [7.325553, 1.516214, 2.091643], [2.9243, 3.003246, 4.083229], [3.014501, 5.853057, 4.08409], [5.776946, 2.914324, 4.083752], [8.778636, -0.061499, 4.0832], [8.767047, 2.927117, 4.429254], [2.695462, 1.97962, 14.71824], [10.855504, 3.252784, 14.71735], [4.333188, 4.31359, 14.71738], [6.668658, 2.67314, 14.717902], [9.053063, 0.868845, 15.063404], [4.685056, 2.32728, 12.633801], [4.145741, 6.396571, 12.731822], [9.364015, -1.114792, 12.734627], [8.74641, 2.862464, 12.725794], [11.046468, 1.177823, 12.729601], [9.642631, -3.206745, 10.644724], [9.058894, 0.871101, 10.633778], [2.635133, 2.047729, 10.646564], [10.817488, 3.204062, 10.642885], [4.393726, 4.380691, 10.655671], [8.767564, 2.924512, 8.655648], [2.406153, 4.073968, 8.559848], [4.706211, 2.389328, 8.563655], [4.088606, 6.366584, 8.554822], [9.30688, -1.14478, 8.557627], [10.757159, 3.272172, 6.571209], [4.399557, 4.382946, 6.226045], [6.783963, 2.578652, 6.571547], [9.119432, 0.938202, 6.572069], [2.597117, 1.999008, 6.572098], [4.695679, -0.667775, 17.20622], [10.518215, 5.240995, 16.860195], [7.590305, -0.519351, 17.206249], [1.843034, -0.578853, 17.205697], [7.521799, 5.231375, 17.205359], [6.095427, 0.886142, 19.191777], [9.043388, -2.097063, 19.197805], [6.138719, 6.703259, 19.289798], [9.079271, 3.840657, 19.188972], [9.108878, 6.684221, 19.193999], [5.851414, 2.917528, 0.010574], [7.610928, 5.249665, 21.277035], [4.68751, -0.577771, 21.267928], [8.765111, 5.829563, 0.02152], [5.841692, 0.002127, 0.012413], [7.357194, 4.36565, 2.097671], [4.343743, -1.432429, 2.09545], [4.37335, 1.411135, 2.100476], [7.313901, -1.451468, 1.99965], [4.409232, 7.348855, 2.091643], [8.756941, 5.919566, 4.083229], [5.930821, 0.020416, 4.08409], [11.609587, 5.830644, 4.083752], [5.862316, 5.771142, 4.0832], [2.934406, 0.010796, 4.429254], [8.528103, 4.89594, 14.71824], [5.022863, 0.336463, 14.71735], [7.249509, -1.519051, 14.71738], [9.584978, -3.159501, 14.717902], [6.136743, 6.701486, 15.063404], [10.517697, 5.2436, 12.633801], [7.062061, 0.56393, 12.731822], [6.447695, 4.717849, 12.734627], [2.913769, -0.053857, 12.725794], [5.213827, -1.738497, 12.729601], [6.72631, 2.625896, 10.644724], [6.142574, 6.703742, 10.633778], [8.467774, 4.96405, 10.646564], [4.984847, 0.287742, 10.642885], [7.310047, -1.45195, 10.655671], [2.934923, 0.008191, 8.655648], [5.322473, -1.758673, 8.559848], [10.538852, 5.305648, 8.563655], [7.004926, 0.533943, 8.554822], [6.39056, 4.687861, 8.557627], [4.924518, 0.355851, 6.571209], [7.315878, -1.449695, 6.226045], [3.867642, 8.411293, 6.571547], [6.203112, 6.770843, 6.572069], [8.429758, 4.915328, 6.572098]]}, "relaxed_by_dft_angstrom": {"symbols": ["Au", "Au", "Au", "Au", "Au", "Au", "Au", "Au", "Au", "Au", "Au", "Au", "Au", "Au", "Au", "Au", "Au", "Au", "Au", "Au", "Au", "Au", "Au", "Au", "Au", "Au", "Au", "Au", "Au", "Au", "Au", "Au", "Au", "Au", "Au", "Au", "Au", "Au", "Au", "Au", "Au", "Au", "Au", "Au", "Au", "Au", "Au", "Au", "Au", "Au", "Au", "Au", "Au", "Au", "Au", "Au", "Au", "Au", "Au", "Au", "Au", "Au", "Au", "Au", "Au", "Au", "Au", "Au", "Au", "Au", "Au", "Au", "Au", "Au", "Au", "Au", "Au", "Au", "Au", "Au", "Au", "Au", "Au", "Au", "Au", "Au", "Au", "Au", "Au", "Au", "Au", "Au", "Au", "Au", "Au", "Au", "Au", "Au", "Au", "Au"], "cell": [[8.748961, -2.91632, 0.0], [2.91632, 8.748961, 0.0], [1.749792, -0.583264, 21.268301]], "positions": [[10.526207, 2.264002, 17.208182], [4.684093, 2.327112, 16.847706], [4.674184, 5.304876, 17.207951], [7.659124, 2.337966, 17.210229], [10.451172, -0.59909, 17.207412], [11.932421, 3.810074, 19.191038], [6.125629, 3.748337, 19.205041], [9.05925, 0.8701, 19.289341], [3.245659, 0.915497, 19.188831], [3.271506, 3.769402, 19.191925], [0.018774, 0.001207, 0.010574], [10.532606, -0.584734, 21.27878], [10.524332, 2.340078, 21.271041], [2.928289, 2.911713, 0.018408], [2.920015, 5.836526, 0.010669], [1.5202, 1.441717, 2.098411], [10.181115, 1.48239, 2.097524], [10.206961, 4.336295, 2.100617], [4.393371, 4.381691, 2.000107], [7.326992, 1.503454, 2.084407], [2.926414, 2.98779, 4.081267], [3.001449, 5.850881, 4.082037], [5.793497, 2.913825, 4.07922], [8.778437, -0.053084, 4.081498], [8.768527, 2.92468, 4.441743], [2.686326, 1.989192, 14.716188], [10.850295, 3.246172, 14.715649], [4.344153, 4.324686, 14.715418], [6.682198, 2.663608, 14.71337], [9.05571, 0.869907, 15.075893], [4.681378, 2.329391, 12.634258], [4.146825, 6.405272, 12.732562], [9.359488, -1.122446, 12.734768], [8.755216, 2.871808, 12.718558], [11.051153, 1.176186, 12.731675], [9.642631, -3.206745, 10.644724], [9.061322, 0.867369, 10.63689], [2.629792, 2.049537, 10.64482], [10.822828, 3.202255, 10.644629], [4.391299, 4.384423, 10.652558], [8.771243, 2.922401, 8.655191], [2.401467, 4.075605, 8.557774], [4.697404, 2.379983, 8.570891], [4.093133, 6.374237, 8.554681], [9.305796, -1.153481, 8.556887], [10.766295, 3.262599, 6.573261], [4.396911, 4.381885, 6.213555], [6.770423, 2.588183, 6.576078], [9.108468, 0.927105, 6.574031], [2.602325, 2.005619, 6.5738], [4.693566, -0.652319, 17.208182], [10.516734, 5.243432, 16.847706], [7.590505, -0.527765, 17.207951], [1.826484, -0.578354, 17.210229], [7.534852, 5.233551, 17.207412], [6.09978, 0.893754, 19.191038], [9.041949, -2.084303, 19.205041], [6.142929, 6.702741, 19.289341], [9.0783, 3.831817, 19.188831], [9.104147, 6.685722, 19.191925], [5.851414, 2.917528, 0.010574], [7.616285, 5.247906, 21.27878], [4.691691, -0.576242, 21.271041], [8.760929, 5.828033, 0.018408], [5.836336, 0.003885, 0.010669], [7.352841, 4.358038, 2.098411], [4.348474, -1.433931, 2.097524], [4.374321, 1.419974, 2.100617], [7.309692, -1.450949, 2.000107], [4.410671, 7.336095, 2.084407], [8.759055, 5.90411, 4.081267], [5.917769, 0.018241, 4.082037], [11.626137, 5.830146, 4.07922], [5.862116, 5.779556, 4.081498], [2.935887, 0.008359, 4.441743], [8.518966, 4.905513, 14.716188], [5.017655, 0.329852, 14.715649], [7.260473, -1.507954, 14.715418], [9.598518, -3.169032, 14.71337], [6.139389, 6.702547, 15.075893], [10.514018, 5.245711, 12.634258], [7.063145, 0.572632, 12.732562], [6.443167, 4.710195, 12.734768], [2.922576, -0.044512, 12.718558], [5.218513, -1.740134, 12.731675], [6.72631, 2.625896, 10.644724], [6.145001, 6.700009, 10.63689], [8.462433, 4.965857, 10.64482], [4.990188, 0.285934, 10.644629], [7.307619, -1.448218, 10.652558], [2.938603, 0.00608, 8.655191], [5.317788, -1.757035, 8.557774], [10.530045, 5.296304, 8.570891], [7.009453, 0.541597, 8.554681], [6.389475, 4.67916, 8.556887], [4.933654, 0.346279, 6.573261], [7.313232, -1.450756, 6.213555], [3.854103, 8.420824, 6.576078], [6.192147, 6.759746, 6.574031], [8.434966, 4.92194, 6.5738]]}}, {"cell": "Σ5(100) twist boundary with one K", "site": "in place of one Au, 0.1 Å from site 2, 12 neighbours at 3.10–3.17 Å and the next at 3.92", "energy_from_the_grain_eV": -0.921, "k_mesh": [4, 4, 2], "energy_eV": -1304726.22373207, "stress_GPa": [[0.8429, -0.0202, -0.0633], [-0.0202, 0.7563, 0.0167], [-0.0633, 0.0167, -0.7258]], "total_site_moment_bohr_magnetons": 0.0, "start_made_by": "relaxation in the learned potential PET-OMat", "start_angstrom": {"symbols": ["Au", "Au", "Au", "Au", "Au", "Au", "Au", "Au", "Au", "Au", "Au", "Au", "Au", "Au", "Au", "Au", "Au", "Au", "Au", "Au", "Au", "Au", "Au", "Au", "K", "Au", "Au", "Au", "Au", "Au", "Au", "Au", "Au", "Au", "Au", "Au", "Au", "Au", "Au", "Au", "Au", "Au", "Au", "Au", "Au", "Au", "Au", "Au", "Au", "Au", "Au", "Au", "Au", "Au", "Au", "Au", "Au", "Au", "Au", "Au", "Au", "Au", "Au", "Au", "Au", "Au", "Au", "Au", "Au", "Au", "Au", "Au", "Au", "Au", "Au", "Au", "Au", "Au", "Au", "Au", "Au", "Au", "Au", "Au", "Au", "Au", "Au", "Au", "Au", "Au", "Au", "Au", "Au", "Au", "Au", "Au", "Au", "Au", "Au", "Au"], "cell": [[8.748961, -2.91632, 0.0], [2.91632, 8.748961, 0.0], [1.749792, -0.583264, 21.268301]], "positions": [[10.536761, 2.275045, 17.211267], [4.683124, 2.33573, 16.843769], [4.673438, 5.317757, 17.20421], [7.675237, 2.344592, 17.202305], [10.455164, -0.581439, 17.203251], [11.945148, 3.811274, 19.191037], [6.119242, 3.74123, 19.165995], [9.062231, 0.880378, 19.28213], [3.263318, 0.922525, 19.148701], [3.266663, 3.775909, 19.192628], [0.056709, 0.0235, -0.039784], [10.524881, -0.612632, 21.235295], [10.528292, 2.342143, 21.270049], [2.944166, 2.880065, -0.027488], [2.959165, 5.829963, -0.033635], [1.504935, 1.408229, 2.099183], [10.204456, 1.433496, 1.986781], [10.266882, 4.356996, 1.986613], [4.393205, 4.383011, 1.982144], [7.276995, 1.47957, 1.976964], [2.73938, 3.041053, 4.113507], [3.196749, 5.811127, 4.125323], [5.60023, 2.963028, 4.119199], [8.736174, -0.245161, 4.12171], [8.76916, 2.925686, 4.378182], [2.679618, 1.99112, 14.72043], [10.845111, 3.253901, 14.723007], [4.333571, 4.327678, 14.726198], [6.683875, 2.683208, 14.721651], [9.059984, 0.884295, 15.072233], [4.683241, 2.350158, 12.655547], [4.148967, 6.405675, 12.759297], [9.348012, -1.109656, 12.756823], [8.751655, 2.883963, 12.717014], [11.039824, 1.190825, 12.746469], [9.640292, -3.224928, 10.69672], [9.055283, 0.887844, 10.638611], [2.607732, 2.054711, 10.699797], [10.804941, 3.202714, 10.644551], [4.383768, 4.392284, 10.690776], [8.766547, 2.921079, 8.5787], [2.39165, 4.081171, 8.588415], [4.63918, 2.362074, 8.660028], [4.140456, 6.394321, 8.643703], [9.322169, -1.203117, 8.647809], [10.869614, 3.248733, 6.639534], [4.39076, 4.382108, 6.302934], [6.6516, 2.593751, 6.640529], [9.09369, 0.817164, 6.637759], [2.627169, 1.993722, 6.600709], [4.707373, -0.660606, 17.180967], [10.518152, 5.250324, 16.846565], [7.603993, -0.512874, 17.189831], [1.838917, -0.569381, 17.186694], [7.53023, 5.227158, 17.192863], [6.105067, 0.881389, 19.160129], [9.046245, -2.086717, 19.162093], [6.154265, 6.722927, 19.253841], [9.08711, 3.833632, 19.182663], [9.10689, 6.680597, 19.151457], [5.825456, 2.926813, -0.030492], [7.606492, 5.274663, 21.22414], [4.699788, -0.579419, 21.270716], [8.775559, 5.85797, -0.022103], [5.813251, -0.0101, -0.04165], [7.334486, 4.408285, 1.98515], [4.377179, -1.39988, 2.100049], [4.3428, 1.440156, 2.104305], [7.313595, -1.451509, 1.983063], [4.454101, 7.314822, 2.085442], [8.808352, 6.099634, 4.126329], [5.969796, 0.210834, 4.117398], [11.581841, 5.647352, 4.102998], [6.053865, 5.72879, 4.108974], [2.933759, 0.007003, 4.441543], [8.522219, 4.91135, 14.714901], [5.021868, 0.355366, 14.714207], [7.249188, -1.499251, 14.715756], [9.581962, -3.161242, 14.713179], [6.140316, 6.708801, 15.068296], [10.50275, 5.242048, 12.642876], [7.069829, 0.593569, 12.745056], [6.4467, 4.712862, 12.744497], [2.921814, -0.039609, 12.741583], [5.220329, -1.732998, 12.750995], [6.734618, 2.637717, 10.643424], [6.165456, 6.700347, 10.683896], [8.465713, 4.954462, 10.639749], [4.99287, 0.311247, 10.696526], [7.306091, -1.442281, 10.692814], [2.936525, 0.006286, 8.690306], [5.298108, -1.704325, 8.645656], [10.522881, 5.292031, 8.602011], [7.012995, 0.549507, 8.586497], [6.391084, 4.672477, 8.585511], [4.918483, 0.309677, 6.601669], [7.314459, -1.451603, 6.302759], [3.857496, 8.449178, 6.602592], [6.154444, 6.76511, 6.601289], [8.443141, 5.031327, 6.640758]]}, "relaxed_by_dft_angstrom": {"symbols": ["Au", "Au", "Au", "Au", "Au", "Au", "Au", "Au", "Au", "Au", "Au", "Au", "Au", "Au", "Au", "Au", "Au", "Au", "Au", "Au", "Au", "Au", "Au", "Au", "K", "Au", "Au", "Au", "Au", "Au", "Au", "Au", "Au", "Au", "Au", "Au", "Au", "Au", "Au", "Au", "Au", "Au", "Au", "Au", "Au", "Au", "Au", "Au", "Au", "Au", "Au", "Au", "Au", "Au", "Au", "Au", "Au", "Au", "Au", "Au", "Au", "Au", "Au", "Au", "Au", "Au", "Au", "Au", "Au", "Au", "Au", "Au", "Au", "Au", "Au", "Au", "Au", "Au", "Au", "Au", "Au", "Au", "Au", "Au", "Au", "Au", "Au", "Au", "Au", "Au", "Au", "Au", "Au", "Au", "Au", "Au", "Au", "Au", "Au", "Au"], "cell": [[8.748961, -2.91632, 0.0], [2.91632, 8.748961, 0.0], [1.749792, -0.583264, 21.268301]], "positions": [[10.533994, 2.274686, 17.20937], [4.693479, 2.334191, 16.844197], [4.669003, 5.317588, 17.206164], [7.679711, 2.344191, 17.20236], [10.456689, -0.580115, 17.202583], [11.93828, 3.814168, 19.190209], [6.119986, 3.741864, 19.171769], [9.06221, 0.879197, 19.284306], [3.266758, 0.928859, 19.147121], [3.269521, 3.777626, 19.1926], [0.051743, 0.024392, -0.034945], [10.532553, -0.607753, 21.237952], [10.528605, 2.344742, 21.266269], [2.948117, 2.882125, -0.02254], [2.949807, 5.835247, -0.024633], [1.511788, 1.411026, 2.098169], [10.202006, 1.444406, 1.999402], [10.24842, 4.356078, 2.004884], [4.39362, 4.383377, 1.980046], [7.296895, 1.487161, 1.989004], [2.75507, 3.035791, 4.104784], [3.183365, 5.810182, 4.122598], [5.611813, 2.964377, 4.11547], [8.737916, -0.235091, 4.117567], [8.768067, 2.923772, 4.378095], [2.686948, 1.992459, 14.718605], [10.852147, 3.25806, 14.723224], [4.336853, 4.327164, 14.725973], [6.684334, 2.677956, 14.719858], [9.062411, 0.876912, 15.072436], [4.685275, 2.348174, 12.651945], [4.144313, 6.402899, 12.751667], [9.350298, -1.105738, 12.754821], [8.753575, 2.877481, 12.730358], [11.043101, 1.191273, 12.743653], [9.636757, -3.219426, 10.697222], [9.055069, 0.890505, 10.637404], [2.60985, 2.053353, 10.698062], [10.798363, 3.20428, 10.643333], [4.384587, 4.39001, 10.686078], [8.76337, 2.923234, 8.581031], [2.397563, 4.077337, 8.589267], [4.64624, 2.358688, 8.656501], [4.134824, 6.399866, 8.642625], [9.324969, -1.198676, 8.64309], [10.861085, 3.24673, 6.641464], [4.392674, 4.382105, 6.297009], [6.66454, 2.597295, 6.638657], [9.095262, 0.826929, 6.638203], [2.622481, 1.993738, 6.593741], [4.701868, -0.659842, 17.183995], [10.519667, 5.251688, 16.846234], [7.605391, -0.516221, 17.193641], [1.830191, -0.566625, 17.193185], [7.525119, 5.227831, 17.196647], [6.111115, 0.881117, 19.160212], [9.046145, -2.082319, 19.172142], [6.142811, 6.722933, 19.255922], [9.084064, 3.83501, 19.184803], [9.103859, 6.678433, 19.15255], [5.831058, 2.92549, -0.025281], [7.601017, 5.275711, 21.229356], [4.693739, -0.579813, 21.261054], [8.768772, 5.854422, -0.014484], [5.812825, -0.009871, -0.033776], [7.334123, 4.396959, 2.001229], [4.368552, -1.403807, 2.096341], [4.350776, 1.434391, 2.098665], [7.315976, -1.448032, 1.978887], [4.444017, 7.319289, 2.085091], [8.811705, 6.086011, 4.116864], [5.967865, 0.195616, 4.105945], [11.58906, 5.660993, 4.100573], [6.042383, 5.735585, 4.106889], [2.937848, 0.006688, 4.436017], [8.522178, 4.909433, 14.719898], [5.024732, 0.349349, 14.713042], [7.252465, -1.502802, 14.717269], [9.587983, -3.158193, 14.709856], [6.136195, 6.706898, 15.071042], [10.500403, 5.24225, 12.643408], [7.069419, 0.587767, 12.743109], [6.446574, 4.71067, 12.746533], [2.922288, -0.044105, 12.744394], [5.221067, -1.738809, 12.749027], [6.73855, 2.634008, 10.645539], [6.158868, 6.700738, 10.682805], [8.460976, 4.948699, 10.643523], [4.990607, 0.306542, 10.696521], [7.305524, -1.444176, 10.687967], [2.934899, 0.008563, 8.686304], [5.291776, -1.707313, 8.645399], [10.522831, 5.299901, 8.599016], [7.007567, 0.543059, 8.585106], [6.383593, 4.677758, 8.585877], [4.919937, 0.322665, 6.592563], [7.312247, -1.449654, 6.294222], [3.862108, 8.438939, 6.598333], [6.16711, 6.769488, 6.597237], [8.444171, 5.023783, 6.638629]]}}, {"cell": "Σ5(100) twist boundary with one K", "site": "in place of one Au, with the grains slid, 12 neighbours at 3.02–3.34 Å and the next at 3.82", "energy_from_the_grain_eV": -0.855, "k_mesh": [4, 4, 2], "energy_eV": -1304726.1396522566, "stress_GPa": [[0.4832, 0.0063, 0.0218], [0.0063, 0.5293, -0.2569], [0.0218, -0.2569, -0.9488]], "total_site_moment_bohr_magnetons": 0.0, "start_made_by": "relaxation in the learned potential PET-OMat", "start_angstrom": {"symbols": ["Au", "Au", "Au", "Au", "Au", "Au", "Au", "Au", "Au", "Au", "Au", "Au", "Au", "Au", "Au", "Au", "Au", "Au", "Au", "Au", "Au", "Au", "Au", "Au", "Au", "Au", "Au", "Au", "Au", "Au", "Au", "Au", "Au", "Au", "Au", "Au", "Au", "Au", "Au", "Au", "Au", "Au", "Au", "Au", "Au", "Au", "Au", "K", "Au", "Au", "Au", "Au", "Au", "Au", "Au", "Au", "Au", "Au", "Au", "Au", "Au", "Au", "Au", "Au", "Au", "Au", "Au", "Au", "Au", "Au", "Au", "Au", "Au", "Au", "Au", "Au", "Au", "Au", "Au", "Au", "Au", "Au", "Au", "Au", "Au", "Au", "Au", "Au", "Au", "Au", "Au", "Au", "Au", "Au", "Au", "Au", "Au", "Au", "Au", "Au"], "cell": [[8.748961, -2.91632, 0.0], [2.91632, 8.748961, 0.0], [1.749792, -0.583264, 21.268301]], "positions": [[10.146019, 2.799946, 17.205579], [4.436293, 2.737608, 17.163704], [4.399967, 5.789307, 16.883928], [7.313328, 2.876712, 17.243611], [10.315366, -0.079972, 17.212483], [11.755844, 4.250986, 19.160726], [5.824874, 4.254166, 19.194884], [8.78692, 1.294298, 19.235575], [2.954172, 1.368949, 19.265149], [2.965968, 4.306744, 19.169135], [-0.227802, 0.48873, -0.05946], [10.225984, -0.118095, 21.337579], [10.263801, 2.739858, 21.305449], [2.608514, 3.358286, -0.026556], [2.660596, 6.290768, -0.09307], [1.161964, 1.870117, 2.068903], [9.927765, 1.859922, 2.205503], [10.050861, 4.823679, 1.900026], [4.050742, 4.840936, 1.861289], [7.092908, 1.908329, 2.190942], [2.471684, 3.22279, 4.25556], [2.908021, 6.153343, 4.054016], [5.328685, 3.373731, 3.839708], [8.330382, 0.217872, 4.159482], [8.917954, 3.673956, 4.182783], [2.919347, 1.488902, 15.068739], [11.159533, 2.641464, 14.719613], [4.7475, 3.925429, 14.750991], [6.977117, 2.069596, 14.698471], [9.300695, 0.458122, 14.777596], [4.917895, 1.887939, 12.743733], [4.389918, 5.931524, 12.684193], [9.671558, -1.664085, 12.782852], [9.084534, 2.489428, 12.726084], [11.369014, 0.620888, 12.760028], [9.91406, -3.65935, 10.677068], [9.386495, 0.412562, 10.645263], [2.882526, 1.572703, 10.682409], [11.106579, 2.755841, 10.679863], [4.653512, 3.923049, 10.681265], [9.007643, 2.520126, 8.688161], [2.718013, 3.644151, 8.598736], [4.989917, 1.843557, 8.688604], [4.299304, 6.017298, 8.579679], [9.65597, -1.626344, 8.53666], [10.68279, 2.963049, 6.551632], [4.248748, 4.366033, 6.190213], [6.925393, 2.32982, 6.1961], [9.564325, 0.416269, 6.598268], [3.24043, 1.674515, 6.502], [4.326857, -0.121196, 17.194573], [10.285609, 5.648586, 17.157941], [7.316723, -0.04468, 16.890087], [1.489361, 0.00802, 17.240083], [7.423069, 5.700715, 17.209639], [5.923018, 1.321293, 19.189294], [8.731685, -1.524705, 19.200782], [5.880086, 7.109587, 19.153724], [8.815782, 4.227184, 19.286184], [8.82808, 7.212832, 19.1405], [5.602034, 3.328068, 0.037885], [7.381093, 5.662319, 21.225402], [4.424293, -0.175543, 21.193216], [8.511201, 6.277334, -0.039195], [5.583423, 0.448621, 0.033151], [7.174461, 4.759174, 2.143422], [4.133712, -1.110746, 2.03668], [3.98311, 1.835629, 1.969486], [6.981141, -1.081159, 2.080378], [4.185912, 7.721247, 1.971143], [8.478173, 6.466167, 4.412137], [5.422996, 0.523025, 4.029997], [11.419481, 6.066482, 4.049346], [5.655005, 6.186451, 4.051083], [2.61339, 0.303554, 4.186791], [8.758861, 4.397842, 15.051236], [5.346913, -0.237951, 14.709064], [7.655333, -1.897668, 14.755749], [9.859965, -3.788226, 14.731571], [6.384312, 6.295951, 14.79604], [10.753304, 4.783946, 12.760537], [7.348735, 0.110644, 12.662018], [6.756127, 4.177835, 12.758803], [3.227387, -0.403373, 12.794668], [5.539534, -2.290977, 12.793712], [7.011905, 2.163124, 10.679865], [6.388887, 6.30151, 10.744085], [8.766971, 4.529194, 10.704239], [5.250302, -0.157984, 10.759013], [7.62772, -1.906615, 10.708657], [3.139189, -0.398586, 8.597544], [5.51304, -2.117477, 8.789311], [10.813255, 4.903575, 8.616581], [7.343841, 0.163103, 8.610735], [6.655496, 4.238388, 8.710328], [5.195762, -0.348629, 6.635159], [7.670097, -1.625591, 6.421409], [4.016269, 7.996953, 6.352211], [6.306741, 6.194971, 6.681211], [8.736777, 4.883625, 6.684907]]}, "relaxed_by_dft_angstrom": {"symbols": ["Au", "Au", "Au", "Au", "Au", "Au", "Au", "Au", "Au", "Au", "Au", "Au", "Au", "Au", "Au", "Au", "Au", "Au", "Au", "Au", "Au", "Au", "Au", "Au", "Au", "Au", "Au", "Au", "Au", "Au", "Au", "Au", "Au", "Au", "Au", "Au", "Au", "Au", "Au", "Au", "Au", "Au", "Au", "Au", "Au", "Au", "Au", "K", "Au", "Au", "Au", "Au", "Au", "Au", "Au", "Au", "Au", "Au", "Au", "Au", "Au", "Au", "Au", "Au", "Au", "Au", "Au", "Au", "Au", "Au", "Au", "Au", "Au", "Au", "Au", "Au", "Au", "Au", "Au", "Au", "Au", "Au", "Au", "Au", "Au", "Au", "Au", "Au", "Au", "Au", "Au", "Au", "Au", "Au", "Au", "Au", "Au", "Au", "Au", "Au"], "cell": [[8.748961, -2.91632, 0.0], [2.91632, 8.748961, 0.0], [1.749792, -0.583264, 21.268301]], "positions": [[10.165086, 2.780902, 17.203409], [4.443829, 2.748277, 17.178328], [4.398662, 5.798519, 16.869552], [7.335139, 2.870018, 17.241494], [10.290616, -0.09462, 17.211657], [11.733237, 4.237898, 19.167043], [5.830086, 4.245464, 19.197263], [8.773274, 1.294111, 19.221776], [2.960379, 1.370199, 19.268014], [2.971964, 4.290916, 19.1659], [-0.243572, 0.479299, -0.055502], [10.219654, -0.120222, 21.315988], [10.257303, 2.738277, 21.293583], [2.623989, 3.366868, -0.012909], [2.647336, 6.282056, -0.069987], [1.18318, 1.878982, 2.05673], [9.938062, 1.858849, 2.179594], [10.034321, 4.826265, 1.934478], [4.069908, 4.847226, 1.890688], [7.085932, 1.925068, 2.166994], [2.490845, 3.253708, 4.273034], [2.893826, 6.193671, 4.063231], [5.345355, 3.375288, 3.87552], [8.364708, 0.255832, 4.141337], [8.867252, 3.612553, 4.157892], [2.931824, 1.486336, 15.080607], [11.157864, 2.66576, 14.715459], [4.72517, 3.911319, 14.749209], [6.96294, 2.09394, 14.707477], [9.302415, 0.454774, 14.760978], [4.922327, 1.885408, 12.743075], [4.399035, 5.931097, 12.67866], [9.673161, -1.640378, 12.786881], [9.064262, 2.476243, 12.739575], [11.373094, 0.637822, 12.755765], [9.913849, -3.655699, 10.683327], [9.378969, 0.414264, 10.653589], [2.890096, 1.571209, 10.683501], [11.102435, 2.754114, 10.68591], [4.670198, 3.919648, 10.681891], [9.002328, 2.502303, 8.684956], [2.713272, 3.63802, 8.618371], [4.996621, 1.862034, 8.666105], [4.305831, 6.005295, 8.58439], [9.64249, -1.623848, 8.542357], [10.702624, 2.955725, 6.556462], [4.278599, 4.310351, 6.247357], [6.940192, 2.28921, 6.203876], [9.561649, 0.427645, 6.601185], [3.193162, 1.640729, 6.517234], [4.342685, -0.132944, 17.202783], [10.278778, 5.661262, 17.172916], [7.313905, -0.0429, 16.880975], [1.506037, -0.012834, 17.238096], [7.387507, 5.70403, 17.21601], [5.911188, 1.316743, 19.196662], [8.736931, -1.545313, 19.193471], [5.858623, 7.114589, 19.16764], [8.813955, 4.233638, 19.283233], [8.827491, 7.205069, 19.153156], [5.599584, 3.335035, 0.037196], [7.363115, 5.67334, 21.222832], [4.419195, -0.168547, 21.205126], [8.507792, 6.27911, -0.023465], [5.585653, 0.44817, 0.031191], [7.167285, 4.776507, 2.135965], [4.124015, -1.096088, 2.031281], [4.002534, 1.843273, 1.989895], [6.996518, -1.072182, 2.077761], [4.16859, 7.7398, 1.978132], [8.484339, 6.45074, 4.400306], [5.47261, 0.508972, 4.025628], [11.425553, 6.113426, 4.062705], [5.63931, 6.187862, 4.044906], [2.636178, 0.311511, 4.164149], [8.769768, 4.396185, 15.067895], [5.34254, -0.219728, 14.712385], [7.631921, -1.915984, 14.750321], [9.859229, -3.761423, 14.728765], [6.398489, 6.287922, 14.771176], [10.754207, 4.77781, 12.760667], [7.334996, 0.111934, 12.657688], [6.764721, 4.201878, 12.765592], [3.217863, -0.41228, 12.794448], [5.542115, -2.266325, 12.768632], [7.003813, 2.180219, 10.683023], [6.39797, 6.302671, 10.718724], [8.771018, 4.519748, 10.698485], [5.239103, -0.153567, 10.734529], [7.631666, -1.917418, 10.710253], [3.137519, -0.412442, 8.598713], [5.5404, -2.130277, 8.763102], [10.819747, 4.887521, 8.609815], [7.325864, 0.161272, 8.62226], [6.664965, 4.239652, 8.683279], [5.17321, -0.338464, 6.617866], [7.655517, -1.625991, 6.440059], [4.037939, 8.00578, 6.347675], [6.318132, 6.196303, 6.658938], [8.733179, 4.845306, 6.661387]]}}, {"cell": "Σ5(100) twist boundary with one K", "site": "in place of one Au, 0.7 Å from site 4, with like sites only 2.85 Å apart, 12 neighbours at 3.05–3.59 Å and the next at 3.76", "energy_from_the_grain_eV": -0.689, "k_mesh": [4, 4, 2], "energy_eV": -1304725.9106167802, "stress_GPa": [[-0.2796, -0.005, -0.402], [-0.005, -0.064, 0.1203], [-0.402, 0.1203, -1.5039]], "total_site_moment_bohr_magnetons": 0.0, "start_made_by": "relaxation in the learned potential PET-OMat", "start_angstrom": {"symbols": ["Au", "Au", "Au", "Au", "Au", "Au", "Au", "Au", "Au", "Au", "Au", "Au", "Au", "Au", "Au", "Au", "Au", "Au", "Au", "Au", "Au", "Au", "Au", "Au", "Au", "Au", "Au", "Au", "Au", "Au", "Au", "K", "Au", "Au", "Au", "Au", "Au", "Au", "Au", "Au", "Au", "Au", "Au", "Au", "Au", "Au", "Au", "Au", "Au", "Au", "Au", "Au", "Au", "Au", "Au", "Au", "Au", "Au", "Au", "Au", "Au", "Au", "Au", "Au", "Au", "Au", "Au", "Au", "Au", "Au", "Au", "Au", "Au", "Au", "Au", "Au", "Au", "Au", "Au", "Au", "Au", "Au", "Au", "Au", "Au", "Au", "Au", "Au", "Au", "Au", "Au", "Au", "Au", "Au", "Au", "Au", "Au", "Au", "Au", "Au"], "cell": [[8.748961, -2.91632, 0.0], [2.91632, 8.748961, 0.0], [1.749792, -0.583264, 21.268301]], "positions": [[10.880278, 2.149627, 17.368564], [5.061704, 2.423957, 17.190843], [4.955552, 5.325708, 16.979593], [7.947569, 2.209316, 17.145145], [10.924874, -0.68182, 17.398851], [12.309994, 3.733864, 19.240414], [6.398623, 3.771246, 19.30278], [9.296626, 0.748046, 19.295895], [3.539637, 0.769339, 19.295294], [3.558714, 3.720715, 19.358965], [0.26087, -0.055533, 0.023275], [10.761481, -0.676069, 21.314623], [10.769135, 2.249563, 21.311532], [3.181764, 2.85474, 0.087422], [3.198892, 5.830858, 0.040403], [1.720606, 1.378843, 2.091041], [10.390921, 1.428647, 2.127645], [10.423437, 4.275462, 2.076319], [4.587301, 4.372899, 2.025702], [7.560282, 1.389946, 2.11098], [3.149633, 2.926413, 4.052019], [3.166325, 5.818686, 4.114401], [5.971402, 2.853075, 3.989096], [8.998177, -0.155711, 4.10484], [8.865243, 2.88461, 4.38098], [1.725462, 1.576308, 14.818602], [10.238862, 3.05335, 14.934713], [3.475975, 3.762164, 15.217786], [6.505566, 3.026026, 14.843183], [8.589455, 0.835216, 14.799307], [4.537516, 2.713923, 12.751689], [4.164399, 6.462178, 13.418222], [8.84712, -1.184746, 12.637172], [8.636873, 2.850897, 12.638443], [10.785806, 1.04037, 12.789158], [9.486292, -3.13197, 10.642654], [8.864136, 0.891336, 10.600909], [2.479165, 2.241482, 10.524957], [10.700997, 3.152379, 10.62559], [4.272133, 4.492643, 10.644155], [8.683818, 2.934959, 8.568985], [2.301512, 4.153666, 8.461357], [4.535622, 2.425993, 8.459765], [3.947065, 6.469999, 8.607656], [9.164862, -1.079008, 8.519604], [10.701663, 3.305111, 6.50602], [4.375535, 4.374699, 6.210355], [6.668654, 2.611605, 6.552187], [8.968318, 0.983054, 6.530892], [2.425214, 2.04676, 6.482747], [5.109353, -0.460139, 17.304213], [10.576037, 4.978927, 17.302675], [8.047707, -0.761519, 17.11122], [1.750708, -0.559614, 16.891625], [7.764073, 5.067409, 17.214042], [6.46502, 0.881707, 19.274508], [9.297651, -2.159059, 19.226981], [6.387656, 6.692258, 19.124635], [9.26339, 3.628321, 19.325046], [9.291571, 6.644017, 19.213483], [6.088413, 2.82983, 0.100421], [7.849232, 5.200664, 21.293801], [4.92327, -0.674429, 21.277384], [8.986466, 5.74822, -0.002489], [6.062873, -0.087449, 0.019473], [7.56796, 4.296263, 2.08369], [4.549874, -1.510519, 2.104827], [4.576618, 1.328193, 2.083891], [7.484278, -1.511466, 2.003477], [4.633747, 7.265746, 2.116837], [8.968388, 5.837811, 4.054542], [6.071275, -0.0268, 4.099257], [11.782958, 5.770206, 4.034834], [6.092883, 5.683928, 4.123999], [2.995441, -0.037514, 4.381613], [8.43499, 5.087987, 14.546814], [4.430957, 0.914582, 14.875825], [6.480446, -0.942853, 14.852041], [8.363244, -2.99753, 14.873695], [6.606568, 6.957706, 15.365096], [10.192451, 5.233971, 12.398111], [6.655672, 0.779277, 12.641034], [6.508371, 4.692334, 12.509977], [2.795791, 0.393136, 12.543947], [4.859565, -1.533395, 12.681691], [6.559233, 2.677224, 10.513348], [5.960366, 6.801377, 10.610486], [8.292667, 5.035665, 10.384337], [4.795633, 0.408972, 10.54984], [7.045344, -1.366425, 10.537982], [2.80595, 0.091699, 8.614128], [5.191282, -1.684344, 8.39343], [10.392808, 5.32896, 8.515283], [6.855709, 0.603175, 8.498645], [6.226548, 4.741261, 8.472527], [4.821778, 0.392082, 6.467584], [7.288716, -1.447044, 6.207319], [3.730856, 8.469828, 6.609168], [6.002188, 6.825972, 6.553462], [8.27531, 4.938351, 6.485851]]}, "relaxed_by_dft_angstrom": {"symbols": ["Au", "Au", "Au", "Au", "Au", "Au", "Au", "Au", "Au", "Au", "Au", "Au", "Au", "Au", "Au", "Au", "Au", "Au", "Au", "Au", "Au", "Au", "Au", "Au", "Au", "Au", "Au", "Au", "Au", "Au", "Au", "K", "Au", "Au", "Au", "Au", "Au", "Au", "Au", "Au", "Au", "Au", "Au", "Au", "Au", "Au", "Au", "Au", "Au", "Au", "Au", "Au", "Au", "Au", "Au", "Au", "Au", "Au", "Au", "Au", "Au", "Au", "Au", "Au", "Au", "Au", "Au", "Au", "Au", "Au", "Au", "Au", "Au", "Au", "Au", "Au", "Au", "Au", "Au", "Au", "Au", "Au", "Au", "Au", "Au", "Au", "Au", "Au", "Au", "Au", "Au", "Au", "Au", "Au", "Au", "Au", "Au", "Au", "Au", "Au"], "cell": [[8.748961, -2.91632, 0.0], [2.91632, 8.748961, 0.0], [1.749792, -0.583264, 21.268301]], "positions": [[10.854909, 2.156959, 17.338347], [5.034377, 2.413939, 17.194339], [4.945144, 5.330456, 16.986161], [7.936104, 2.212663, 17.133951], [10.864422, -0.66061, 17.383118], [12.287444, 3.72053, 19.243415], [6.388564, 3.753648, 19.292423], [9.29002, 0.768422, 19.2966], [3.516179, 0.782602, 19.268965], [3.555087, 3.728433, 19.335827], [0.267526, -0.067133, 0.023054], [10.763819, -0.668807, 21.303278], [10.761469, 2.251491, 21.299144], [3.180196, 2.848096, 0.074419], [3.197627, 5.818298, 0.04453], [1.723077, 1.377779, 2.084485], [10.397385, 1.424927, 2.108664], [10.42172, 4.27348, 2.070979], [4.603948, 4.361226, 2.020074], [7.560925, 1.402339, 2.118598], [3.146129, 2.929141, 4.044267], [3.160418, 5.813251, 4.101243], [5.963932, 2.847322, 4.002949], [9.00433, -0.150469, 4.104203], [8.869946, 2.883864, 4.374844], [1.778024, 1.534487, 14.818399], [10.252549, 3.076326, 14.895101], [3.459197, 3.768745, 15.206935], [6.481342, 3.022307, 14.843205], [8.617249, 0.819047, 14.798265], [4.542515, 2.703123, 12.74138], [4.171897, 6.467516, 13.424831], [8.896514, -1.185339, 12.632985], [8.6131, 2.847747, 12.632216], [10.790603, 1.071091, 12.775535], [9.481405, -3.154607, 10.642665], [8.864585, 0.895361, 10.593583], [2.484819, 2.242435, 10.530157], [10.698535, 3.169453, 10.626016], [4.265239, 4.50037, 10.651417], [8.671852, 2.946934, 8.578685], [2.29566, 4.160207, 8.462998], [4.537134, 2.431097, 8.458968], [3.945241, 6.461995, 8.588829], [9.167016, -1.078256, 8.518994], [10.697739, 3.322506, 6.498595], [4.364915, 4.380903, 6.211528], [6.669718, 2.613854, 6.560396], [8.975872, 0.993556, 6.534438], [2.436137, 2.049342, 6.484217], [5.091699, -0.481785, 17.294762], [10.590715, 4.999422, 17.324214], [8.015673, -0.727669, 17.132035], [1.783048, -0.561624, 16.923088], [7.7529, 5.075862, 17.21572], [6.446391, 0.869052, 19.273674], [9.298013, -2.163501, 19.239506], [6.375113, 6.686387, 19.141135], [9.248464, 3.648502, 19.314374], [9.293347, 6.64891, 19.22013], [6.087889, 2.827323, 0.097741], [7.845385, 5.207536, 21.293327], [4.92079, -0.667965, 21.272725], [8.988272, 5.750013, 0.003268], [6.072217, -0.08415, 0.028587], [7.571062, 4.30045, 2.088474], [4.565378, -1.513863, 2.105626], [4.574216, 1.319872, 2.090974], [7.50538, -1.51322, 2.004143], [4.645753, 7.26762, 2.125409], [8.97551, 5.840947, 4.06102], [6.078822, -0.031933, 4.102178], [11.789216, 5.767065, 4.0336], [6.093122, 5.684777, 4.126078], [3.01323, -0.037639, 4.381808], [8.423884, 5.072182, 14.554016], [4.469636, 0.909728, 14.856139], [6.4837, -0.973853, 14.855464], [8.367906, -2.987681, 14.888547], [6.585904, 6.952625, 15.352316], [10.205386, 5.230762, 12.424057], [6.684669, 0.749687, 12.646569], [6.490427, 4.705884, 12.518614], [2.798422, 0.369389, 12.537222], [4.861225, -1.536419, 12.681786], [6.551218, 2.671576, 10.523091], [5.952007, 6.802589, 10.610327], [8.298247, 5.041066, 10.410696], [4.807219, 0.401459, 10.546518], [7.061683, -1.380885, 10.550254], [2.794868, 0.098138, 8.620035], [5.181795, -1.682446, 8.412214], [10.391348, 5.339172, 8.505388], [6.863024, 0.592791, 8.502089], [6.224728, 4.740989, 8.485306], [4.830842, 0.391868, 6.480304], [7.290736, -1.449971, 6.215253], [3.74563, 8.469083, 6.597581], [6.008718, 6.828623, 6.557818], [8.271963, 4.942984, 6.494925]]}}], "run_times": ["r²SCAN equation of state in the DFT code (1 atoms): 14 s on 16 vCPUs (Intel Xeon).", "vibrations with the learned potential PET-OMat (108 atoms): 68 s on 16 vCPUs (Intel Xeon).", "search for sites, and vibrations, with the learned potential PET-OMat, 4 runs (96 to 108 atoms): 88 to 330 s each on 16 vCPUs (AMD EPYC).", "r²SCAN relaxation, 7 runs (96 to 108 atoms): 155 to 385 s each on 16 vCPUs (AMD EPYC, Intel Xeon).", "search for the boundary's structure with the learned potential PET-OMat, 3 runs (96 to 100 atoms): 54 to 71 s each on 16 vCPUs (AMD EPYC, Intel Xeon).", "r²SCAN relaxation, 8 runs (96 to 100 atoms): 173 to 602 s each on 60 vCPUs (AMD EPYC)."]}